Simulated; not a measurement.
{"series": "Added H atoms in amorphous In₂O₃ in cells of two sizes", "what_changes": "the cells' size, and with it the glass itself, which quenches about 3% denser in the smaller cells. So the differences needn't be those of one glass in two sizes, and it's unknown which is nearer the bulk. They were also quenched by different versions of the learned potential", "about": "These values are gathered from the members' own records, and the series may have further members that aren't given here. A pair of members is compared in the methods that have both. The methods disagree on it if two put it in opposite orders, each by more than any stated margin, and it's otherwise too close to tell if one is within that margin. Signs are counted likewise. A percentage is null where the mean size is within the margin. Agreement between methods doesn't show that they're right.", "quantities": [{"quantity": "the share of sites that aren't at charge +1 with the Fermi level at the conduction edge, before any hop, in %", "methods_and_checks": [{"for": ["In₂O₃, in cells of 150 atoms, cooled at 30 K/ps"], "about": "Plane-wave PAW DFT, in periodic amorphous cells of 52 to 72 metal atoms that a learned potential quenched and r²SCAN relaxed. r²SCAN found the structures, and the hybrids are single points there. DD-PBE0 has 1/ε∞ of exact exchange, and HISS is a double range-separated hybrid. \"HSE06, relaxed\" is no single point, but has each structure converged again in HSE06. At each charge DFT relaxed starting structures about the site, and for a full shell that stayed there a learned potential proposed more. The lowest form at the site was taken, which needn't be the lowest in the cell. Where hops were searched, it then settled, step by step, into any lower minimum that it reaches with its electrons kept, either over less than 0.2 eV or, if that minimum is no hop away, by a way no higher than its lowest hop. Values are for the settled form unless they say otherwise. H was searched throughout one sphere, of radius 3.5 Å about an O, so its forms lie at different places. At +1 it's a hydroxyl. At −1 it was searched as H⁻ on metal, and separately as a hydroxyl beside two electrons that metals trap within 4.2 Å of the H, and a level takes the lower of those in each method unless it says otherwise. That second search mostly began by drawing two metals together as the O between them made way, or by making room for a lone pair on any Sn, Sb or Ge. It had no learned potential, hops or settling, so how fast its form arises is unknown, and charge 0 wasn't started from it. A formation energy has the Fermi level at the conduction edge, counts O from ½O₂ and H from ½H₂ at rest, and has Kumagai and Oba's correction for a charge's images. A level (q/q′) is the Fermi level at which those charges tie. Levels are counted from the same method's conduction edge in the perfect cell, with its atoms at rest, so a negative one is in the gap and a positive one in the band. A site that traps nothing in r²SCAN counts as a donor in the hybrids too, in which no search was made. A random sample of defects was repeated, across some tens of amorphous oxides of In or Sn with various other cations. From each method's conduction edge, 136 levels lay on average 0.53 eV higher in r²SCAN than in the RPA with G₀W₀'s edge, and 0.38 higher in HSE06 (20 and 14% of G₀W₀'s gap). DD-PBE0's and HISS's differed from the RPA's by 2 and 4% of it (root mean squares), though their gaps are 19 and 23% wider. None of those was a one-electron level, or that of a hydroxyl's own search. Shallow forms may ionise in a larger cell. Nothing that this method gives for defects in this film has been checked against measurements. Against six measured amorphous oxides with Sn or Mg, HSE06's gaps were on average 31% too narrow, and HISS's and DD-PBE0's 12 and 15% off (root mean squares). What follows is of the same method in oxides of In, Ga and Zn alone. We found no measured thermodynamic level or formation energy of this defect in an amorphous film, so those and their trends with composition are unchecked. r²SCAN and HSE06 make H a shallow donor in crystalline ZnO, In₂O₃ and β-Ga₂O₃, as H or muonium is observed to be, while DD-PBE0 and HISS put its (+1/−1) level 0.3 eV under β-Ga₂O₃'s conduction edge. In dense amorphous InGaZnO₄ each method makes the lowest H⁺ stabler than the lowest H⁻ up to the conduction edge, in all eight cells, and in HSE06 no neutral atom was stable at any of 58 sites, as measured carriers and muons imply. A hydroxyl beside two trapped electrons, which was searched after that check, is stabler than the cell's lowest H⁺ at the edge in one of them in DD-PBE0 and HISS, and in none in r²SCAN or HSE06. With no bar set, H⁻'s filled level there (at the 50 or so sites where it stood out from the valence band) was on average 27% shallower in HSE06 than a measured state that grows with H but may be OH's, and 3 to 6% deeper in HISS and DD-PBE0. Five of hydrogen's harmonic wavenumbers in crystalline ZnO and In₂O₃ were 5.3% from measured ones in r²SCAN (root mean square, with the stretches' anharmonicity taken out), which just misses our bar of 5%. HSE06's gap of amorphous InGaZnO₄ is 21% under measured ones, and DD-PBE0's and HISS's are 8 to 9% over."}, {"for": ["In₂O₃, in cells of 180 atoms, cooled at 30 K/ps"], "about": "Plane-wave PAW DFT, in periodic amorphous cells of about 72 metal atoms that a learned potential quenched and r²SCAN relaxed. r²SCAN found the structures, and the hybrids are single points there. DD-PBE0 has 1/ε∞ of exact exchange, and HISS is a double range-separated hybrid. \"HSE06, relaxed\" is no single point, but has each structure converged again in HSE06. At each charge DFT relaxed starting structures about the site, and for a full shell that stayed there a learned potential proposed more. The lowest form at the site was taken, which needn't be the lowest in the cell. Where hops were searched, it then settled, step by step, into any lower minimum that it reaches with its electrons kept, either over less than 0.2 eV or, if that minimum is no hop away, by a way no higher than its lowest hop. Values are for the settled form unless they say otherwise. H was searched throughout one sphere, of radius 3.5 Å about an O, so its forms lie at different places. At +1 it's a hydroxyl. At −1 it was searched as H⁻ on metal, and separately as a hydroxyl beside two electrons that metals trap within 4.2 Å of the H, and a level takes the lower of those in each method unless it says otherwise. That second search mostly began by drawing two metals together as the O between them made way. It had no learned potential, hops or settling, so how fast its form arises is unknown, and charge 0 wasn't started from it. A formation energy has the Fermi level at the conduction edge, counts O from ½O₂ and H from ½H₂ at rest, and has Kumagai and Oba's correction for a charge's images. A level (q/q′) is the Fermi level at which those charges tie. Levels are counted from the same method's conduction edge in the perfect cell, with its atoms at rest, so a negative one is in the gap and a positive one in the band. A site that traps nothing in r²SCAN counts as a donor in the hybrids too, in which no search was made. From each method's conduction edge, 29 levels lay on average 0.57 eV higher in r²SCAN than in the RPA with G₀W₀'s edge, and 0.40 higher in HSE06 (19 and 14% of G₀W₀'s gap). DD-PBE0's and HISS's differed from the RPA's by 2 and 5% of it (root mean squares), though their gaps are 17% wider. In a larger sample r²SCAN's offset from the RPA was about 60% greater in Ga₂O₃ than in In-rich films, and HSE06's 35% (from seven and eight levels), so both probably understate a fall in levels with Ga. Shallow forms may ionise in a larger cell, and are commonest in films with little Ga. We found no measured thermodynamic level or formation energy of this defect in an amorphous film, so those and their trends with composition are unchecked. r²SCAN and HSE06 make H a shallow donor in crystalline ZnO, In₂O₃ and β-Ga₂O₃, as H or muonium is observed to be, while DD-PBE0 and HISS put its (+1/−1) level 0.3 eV under β-Ga₂O₃'s conduction edge. In dense amorphous InGaZnO₄ each method makes the lowest H⁺ stabler than the lowest H⁻ up to the conduction edge, in all eight cells, and in HSE06 no neutral atom was stable at any of 58 sites, as measured carriers and muons imply. A hydroxyl beside two trapped electrons, which was searched after that check, is stabler than the cell's lowest H⁺ at the edge in one of them in DD-PBE0 and HISS, and in none in r²SCAN or HSE06. With no bar set, H⁻'s filled level there (at the 50 or so sites where it stood out from the valence band) was on average 27% shallower in HSE06 than a measured state that grows with H but may be OH's, and 3 to 6% deeper in HISS and DD-PBE0. Five of hydrogen's harmonic wavenumbers in crystalline ZnO and In₂O₃ were 5.3% from measured ones in r²SCAN (root mean square, with the stretches' anharmonicity taken out), which just misses our bar of 5%. HSE06's gap of amorphous InGaZnO₄ is 21% under measured ones, and DD-PBE0's and HISS's are 8 to 9% over."}], "members": [{"member": "In₂O₃, in cells of 150 atoms, cooled at 30 K/ps", "note": "Of 18 sites.", "r²SCAN": 0.0, "HSE06": 0.0, "DD-PBE0": 0.0, "HISS": 0.0}, {"member": "In₂O₃, in cells of 180 atoms, cooled at 30 K/ps", "note": "Of 28 sites.", "r²SCAN": 0.0, "HSE06": 0.0, "DD-PBE0": 0.0, "HISS": 0.0}], "agreement": {"margin": 16.0, "all methods": {"on_each_member's_sign": {"agree": 0, "disagree": 0, "too_close_to_tell": 2}, "on_each_pair's_order": {"agree": 0, "disagree": 0, "too_close_to_tell": 1}}, "HSE06 against r²SCAN": {"on_each_member's_sign": {"agree": 0, "disagree": 0, "too_close_to_tell": 2}, "on_each_pair's_order": {"agree": 0, "disagree": 0, "too_close_to_tell": 1}, "mean_difference": 0.0, "mean_absolute_difference_as_percent_of_the_mean_size": null, "mean_absolute_difference_in_changes_between_members_as_percent_of_their_mean_size": null}, "DD-PBE0 against r²SCAN": {"on_each_member's_sign": {"agree": 0, "disagree": 0, "too_close_to_tell": 2}, "on_each_pair's_order": {"agree": 0, "disagree": 0, "too_close_to_tell": 1}, "mean_difference": 0.0, "mean_absolute_difference_as_percent_of_the_mean_size": null, "mean_absolute_difference_in_changes_between_members_as_percent_of_their_mean_size": null}, "HISS against r²SCAN": {"on_each_member's_sign": {"agree": 0, "disagree": 0, "too_close_to_tell": 2}, "on_each_pair's_order": {"agree": 0, "disagree": 0, "too_close_to_tell": 1}, "mean_difference": 0.0, "mean_absolute_difference_as_percent_of_the_mean_size": null, "mean_absolute_difference_in_changes_between_members_as_percent_of_their_mean_size": null}}}, {"quantity": "the mean over sites of the level (+1/−1) from the conduction edge, in eV", "methods_and_checks": [{"for": ["In₂O₃, in cells of 150 atoms, cooled at 30 K/ps"], "about": "Plane-wave PAW DFT, in periodic amorphous cells of 52 to 72 metal atoms that a learned potential quenched and r²SCAN relaxed. r²SCAN found the structures, and the hybrids are single points there. DD-PBE0 has 1/ε∞ of exact exchange, and HISS is a double range-separated hybrid. \"HSE06, relaxed\" is no single point, but has each structure converged again in HSE06. At each charge DFT relaxed starting structures about the site, and for a full shell that stayed there a learned potential proposed more. The lowest form at the site was taken, which needn't be the lowest in the cell. Where hops were searched, it then settled, step by step, into any lower minimum that it reaches with its electrons kept, either over less than 0.2 eV or, if that minimum is no hop away, by a way no higher than its lowest hop. Values are for the settled form unless they say otherwise. H was searched throughout one sphere, of radius 3.5 Å about an O, so its forms lie at different places. At +1 it's a hydroxyl. At −1 it was searched as H⁻ on metal, and separately as a hydroxyl beside two electrons that metals trap within 4.2 Å of the H, and a level takes the lower of those in each method unless it says otherwise. That second search mostly began by drawing two metals together as the O between them made way, or by making room for a lone pair on any Sn, Sb or Ge. It had no learned potential, hops or settling, so how fast its form arises is unknown, and charge 0 wasn't started from it. A formation energy has the Fermi level at the conduction edge, counts O from ½O₂ and H from ½H₂ at rest, and has Kumagai and Oba's correction for a charge's images. A level (q/q′) is the Fermi level at which those charges tie. Levels are counted from the same method's conduction edge in the perfect cell, with its atoms at rest, so a negative one is in the gap and a positive one in the band. A site that has no such form, as one that traps nothing, has no value. Two sites of a cell that give the same values, as where they lead to one form, count once. The methods share their sites, so they can agree on a difference that is only the sites' scatter, and the margin is only about one standard error of a difference. A random sample of defects was repeated, across some tens of amorphous oxides of In or Sn with various other cations. From each method's conduction edge, 136 levels lay on average 0.53 eV higher in r²SCAN than in the RPA with G₀W₀'s edge, and 0.38 higher in HSE06 (20 and 14% of G₀W₀'s gap). DD-PBE0's and HISS's differed from the RPA's by 2 and 4% of it (root mean squares), though their gaps are 19 and 23% wider. None of those was a one-electron level, or that of a hydroxyl's own search. Shallow forms may ionise in a larger cell. Nothing that this method gives for defects in this film has been checked against measurements. Against six measured amorphous oxides with Sn or Mg, HSE06's gaps were on average 31% too narrow, and HISS's and DD-PBE0's 12 and 15% off (root mean squares). What follows is of the same method in oxides of In, Ga and Zn alone. We found no measured thermodynamic level or formation energy of this defect in an amorphous film, so those and their trends with composition are unchecked. r²SCAN and HSE06 make H a shallow donor in crystalline ZnO, In₂O₃ and β-Ga₂O₃, as H or muonium is observed to be, while DD-PBE0 and HISS put its (+1/−1) level 0.3 eV under β-Ga₂O₃'s conduction edge. In dense amorphous InGaZnO₄ each method makes the lowest H⁺ stabler than the lowest H⁻ up to the conduction edge, in all eight cells, and in HSE06 no neutral atom was stable at any of 58 sites, as measured carriers and muons imply. A hydroxyl beside two trapped electrons, which was searched after that check, is stabler than the cell's lowest H⁺ at the edge in one of them in DD-PBE0 and HISS, and in none in r²SCAN or HSE06. With no bar set, H⁻'s filled level there (at the 50 or so sites where it stood out from the valence band) was on average 27% shallower in HSE06 than a measured state that grows with H but may be OH's, and 3 to 6% deeper in HISS and DD-PBE0. Five of hydrogen's harmonic wavenumbers in crystalline ZnO and In₂O₃ were 5.3% from measured ones in r²SCAN (root mean square, with the stretches' anharmonicity taken out), which just misses our bar of 5%. HSE06's gap of amorphous InGaZnO₄ is 21% under measured ones, and DD-PBE0's and HISS's are 8 to 9% over."}, {"for": ["In₂O₃, in cells of 180 atoms, cooled at 30 K/ps"], "about": "Plane-wave PAW DFT, in periodic amorphous cells of about 72 metal atoms that a learned potential quenched and r²SCAN relaxed. r²SCAN found the structures, and the hybrids are single points there. DD-PBE0 has 1/ε∞ of exact exchange, and HISS is a double range-separated hybrid. \"HSE06, relaxed\" is no single point, but has each structure converged again in HSE06. At each charge DFT relaxed starting structures about the site, and for a full shell that stayed there a learned potential proposed more. The lowest form at the site was taken, which needn't be the lowest in the cell. Where hops were searched, it then settled, step by step, into any lower minimum that it reaches with its electrons kept, either over less than 0.2 eV or, if that minimum is no hop away, by a way no higher than its lowest hop. Values are for the settled form unless they say otherwise. H was searched throughout one sphere, of radius 3.5 Å about an O, so its forms lie at different places. At +1 it's a hydroxyl. At −1 it was searched as H⁻ on metal, and separately as a hydroxyl beside two electrons that metals trap within 4.2 Å of the H, and a level takes the lower of those in each method unless it says otherwise. That second search mostly began by drawing two metals together as the O between them made way. It had no learned potential, hops or settling, so how fast its form arises is unknown, and charge 0 wasn't started from it. A formation energy has the Fermi level at the conduction edge, counts O from ½O₂ and H from ½H₂ at rest, and has Kumagai and Oba's correction for a charge's images. A level (q/q′) is the Fermi level at which those charges tie. Levels are counted from the same method's conduction edge in the perfect cell, with its atoms at rest, so a negative one is in the gap and a positive one in the band. A site that has no such form, as one that traps nothing, has no value. Two sites of a cell that give the same values, as where they lead to one form, count once. The methods share their sites, so they can agree on a difference that is only the sites' scatter, and the margin is only about one standard error of a difference. From each method's conduction edge, 29 levels lay on average 0.57 eV higher in r²SCAN than in the RPA with G₀W₀'s edge, and 0.40 higher in HSE06 (19 and 14% of G₀W₀'s gap). DD-PBE0's and HISS's differed from the RPA's by 2 and 5% of it (root mean squares), though their gaps are 17% wider. In a larger sample r²SCAN's offset from the RPA was about 60% greater in Ga₂O₃ than in In-rich films, and HSE06's 35% (from seven and eight levels), so both probably understate a fall in levels with Ga. Shallow forms may ionise in a larger cell, and are commonest in films with little Ga. We found no measured thermodynamic level or formation energy of this defect in an amorphous film, so those and their trends with composition are unchecked. r²SCAN and HSE06 make H a shallow donor in crystalline ZnO, In₂O₃ and β-Ga₂O₃, as H or muonium is observed to be, while DD-PBE0 and HISS put its (+1/−1) level 0.3 eV under β-Ga₂O₃'s conduction edge. In dense amorphous InGaZnO₄ each method makes the lowest H⁺ stabler than the lowest H⁻ up to the conduction edge, in all eight cells, and in HSE06 no neutral atom was stable at any of 58 sites, as measured carriers and muons imply. A hydroxyl beside two trapped electrons, which was searched after that check, is stabler than the cell's lowest H⁺ at the edge in one of them in DD-PBE0 and HISS, and in none in r²SCAN or HSE06. With no bar set, H⁻'s filled level there (at the 50 or so sites where it stood out from the valence band) was on average 27% shallower in HSE06 than a measured state that grows with H but may be OH's, and 3 to 6% deeper in HISS and DD-PBE0. Five of hydrogen's harmonic wavenumbers in crystalline ZnO and In₂O₃ were 5.3% from measured ones in r²SCAN (root mean square, with the stretches' anharmonicity taken out), which just misses our bar of 5%. HSE06's gap of amorphous InGaZnO₄ is 21% under measured ones, and DD-PBE0's and HISS's are 8 to 9% over."}], "members": [{"member": "In₂O₃, in cells of 150 atoms, cooled at 30 K/ps", "note": "Over 15 of 18 sites, with a standard error of about 0.08. At 11 of those 15 sites it rests on a form that is shallow in r²SCAN, with a filled level over the conduction edge or within 0.3 eV of it, and half or more of such forms ionised in a larger cell of an In–Ga–Zn oxide.", "r²SCAN": 1.42, "HSE06": 1.31, "DD-PBE0": 1.05, "HISS": 1.02, "HSE06, relaxed": 1.27}, {"member": "In₂O₃, in cells of 180 atoms, cooled at 30 K/ps", "note": "Over 24 of 28 sites, with a standard error of about 0.06. At 15 of those 24 sites it rests on a form that is shallow in r²SCAN, with a filled level over the conduction edge or within 0.3 eV of it, and half or more of such forms ionised in a larger cell.", "r²SCAN": 1.25, "HSE06": 1.11, "DD-PBE0": 0.84, "HISS": 0.81, "HSE06, relaxed": 1.07}], "agreement": {"margin": 0.11, "all methods": {"on_each_member's_sign": {"agree": 2, "disagree": 0}, "on_each_pair's_order": {"agree": 1, "disagree": 0}}, "HSE06 against r²SCAN": {"on_each_member's_sign": {"agree": 2, "disagree": 0}, "on_each_pair's_order": {"agree": 1, "disagree": 0}, "mean_difference": -0.125, "mean_absolute_difference_as_percent_of_the_mean_size": 9.4, "mean_absolute_difference_in_changes_between_members_as_percent_of_their_mean_size": 17.6}, "DD-PBE0 against r²SCAN": {"on_each_member's_sign": {"agree": 2, "disagree": 0}, "on_each_pair's_order": {"agree": 1, "disagree": 0}, "mean_difference": -0.39, "mean_absolute_difference_as_percent_of_the_mean_size": 29.2, "mean_absolute_difference_in_changes_between_members_as_percent_of_their_mean_size": 23.5}, "HISS against r²SCAN": {"on_each_member's_sign": {"agree": 2, "disagree": 0}, "on_each_pair's_order": {"agree": 1, "disagree": 0}, "mean_difference": -0.42, "mean_absolute_difference_as_percent_of_the_mean_size": 31.5, "mean_absolute_difference_in_changes_between_members_as_percent_of_their_mean_size": 23.5}, "HSE06, relaxed against r²SCAN": {"on_each_member's_sign": {"agree": 2, "disagree": 0}, "on_each_pair's_order": {"agree": 1, "disagree": 0}, "mean_difference": -0.165, "mean_absolute_difference_as_percent_of_the_mean_size": 12.4, "mean_absolute_difference_in_changes_between_members_as_percent_of_their_mean_size": 17.6}}}, {"quantity": "the mean over sites of the level (+1/−1) from the conduction edge once each charge has made the most downhill of its lowest few hops, if any, in eV", "methods_and_checks": [{"for": ["In₂O₃, in cells of 150 atoms, cooled at 30 K/ps"], "about": "Plane-wave PAW DFT, in periodic amorphous cells of 52 to 72 metal atoms that a learned potential quenched and r²SCAN relaxed. r²SCAN found the structures, and the hybrids are single points there. DD-PBE0 has 1/ε∞ of exact exchange, and HISS is a double range-separated hybrid. \"HSE06, relaxed\" is no single point, but has each structure converged again in HSE06. At each charge DFT relaxed starting structures about the site, and for a full shell that stayed there a learned potential proposed more. The lowest form at the site was taken, which needn't be the lowest in the cell. Where hops were searched, it then settled, step by step, into any lower minimum that it reaches with its electrons kept, either over less than 0.2 eV or, if that minimum is no hop away, by a way no higher than its lowest hop. Values are for the settled form unless they say otherwise. H was searched throughout one sphere, of radius 3.5 Å about an O, so its forms lie at different places. At +1 it's a hydroxyl. At −1 it was searched as H⁻ on metal, and separately as a hydroxyl beside two electrons that metals trap within 4.2 Å of the H, and a level takes the lower of those in each method unless it says otherwise. That second search mostly began by drawing two metals together as the O between them made way, or by making room for a lone pair on any Sn, Sb or Ge. It had no learned potential, hops or settling, so how fast its form arises is unknown, and charge 0 wasn't started from it. A formation energy has the Fermi level at the conduction edge, counts O from ½O₂ and H from ½H₂ at rest, and has Kumagai and Oba's correction for a charge's images. A level (q/q′) is the Fermi level at which those charges tie. Levels are counted from the same method's conduction edge in the perfect cell, with its atoms at rest, so a negative one is in the gap and a positive one in the band. A site that has no such form, as one that traps nothing, has no value. Two sites of a cell that give the same values, as where they lead to one form, count once. The methods share their sites, so they can agree on a difference that is only the sites' scatter, and the margin is only about one standard error of a difference. A random sample of defects was repeated, across some tens of amorphous oxides of In or Sn with various other cations. From each method's conduction edge, 136 levels lay on average 0.53 eV higher in r²SCAN than in the RPA with G₀W₀'s edge, and 0.38 higher in HSE06 (20 and 14% of G₀W₀'s gap). DD-PBE0's and HISS's differed from the RPA's by 2 and 4% of it (root mean squares), though their gaps are 19 and 23% wider. None of those was a one-electron level, or that of a hydroxyl's own search. Shallow forms may ionise in a larger cell. Nothing that this method gives for defects in this film has been checked against measurements. Against six measured amorphous oxides with Sn or Mg, HSE06's gaps were on average 31% too narrow, and HISS's and DD-PBE0's 12 and 15% off (root mean squares). What follows is of the same method in oxides of In, Ga and Zn alone. We found no measured thermodynamic level or formation energy of this defect in an amorphous film, so those and their trends with composition are unchecked. r²SCAN and HSE06 make H a shallow donor in crystalline ZnO, In₂O₃ and β-Ga₂O₃, as H or muonium is observed to be, while DD-PBE0 and HISS put its (+1/−1) level 0.3 eV under β-Ga₂O₃'s conduction edge. In dense amorphous InGaZnO₄ each method makes the lowest H⁺ stabler than the lowest H⁻ up to the conduction edge, in all eight cells, and in HSE06 no neutral atom was stable at any of 58 sites, as measured carriers and muons imply. A hydroxyl beside two trapped electrons, which was searched after that check, is stabler than the cell's lowest H⁺ at the edge in one of them in DD-PBE0 and HISS, and in none in r²SCAN or HSE06. With no bar set, H⁻'s filled level there (at the 50 or so sites where it stood out from the valence band) was on average 27% shallower in HSE06 than a measured state that grows with H but may be OH's, and 3 to 6% deeper in HISS and DD-PBE0. Five of hydrogen's harmonic wavenumbers in crystalline ZnO and In₂O₃ were 5.3% from measured ones in r²SCAN (root mean square, with the stretches' anharmonicity taken out), which just misses our bar of 5%. HSE06's gap of amorphous InGaZnO₄ is 21% under measured ones, and DD-PBE0's and HISS's are 8 to 9% over."}, {"for": ["In₂O₃, in cells of 180 atoms, cooled at 30 K/ps"], "about": "Plane-wave PAW DFT, in periodic amorphous cells of about 72 metal atoms that a learned potential quenched and r²SCAN relaxed. r²SCAN found the structures, and the hybrids are single points there. DD-PBE0 has 1/ε∞ of exact exchange, and HISS is a double range-separated hybrid. \"HSE06, relaxed\" is no single point, but has each structure converged again in HSE06. At each charge DFT relaxed starting structures about the site, and for a full shell that stayed there a learned potential proposed more. The lowest form at the site was taken, which needn't be the lowest in the cell. Where hops were searched, it then settled, step by step, into any lower minimum that it reaches with its electrons kept, either over less than 0.2 eV or, if that minimum is no hop away, by a way no higher than its lowest hop. Values are for the settled form unless they say otherwise. H was searched throughout one sphere, of radius 3.5 Å about an O, so its forms lie at different places. At +1 it's a hydroxyl. At −1 it was searched as H⁻ on metal, and separately as a hydroxyl beside two electrons that metals trap within 4.2 Å of the H, and a level takes the lower of those in each method unless it says otherwise. That second search mostly began by drawing two metals together as the O between them made way. It had no learned potential, hops or settling, so how fast its form arises is unknown, and charge 0 wasn't started from it. A formation energy has the Fermi level at the conduction edge, counts O from ½O₂ and H from ½H₂ at rest, and has Kumagai and Oba's correction for a charge's images. A level (q/q′) is the Fermi level at which those charges tie. Levels are counted from the same method's conduction edge in the perfect cell, with its atoms at rest, so a negative one is in the gap and a positive one in the band. A site that has no such form, as one that traps nothing, has no value. Two sites of a cell that give the same values, as where they lead to one form, count once. The methods share their sites, so they can agree on a difference that is only the sites' scatter, and the margin is only about one standard error of a difference. From each method's conduction edge, 29 levels lay on average 0.57 eV higher in r²SCAN than in the RPA with G₀W₀'s edge, and 0.40 higher in HSE06 (19 and 14% of G₀W₀'s gap). DD-PBE0's and HISS's differed from the RPA's by 2 and 5% of it (root mean squares), though their gaps are 17% wider. In a larger sample r²SCAN's offset from the RPA was about 60% greater in Ga₂O₃ than in In-rich films, and HSE06's 35% (from seven and eight levels), so both probably understate a fall in levels with Ga. Shallow forms may ionise in a larger cell, and are commonest in films with little Ga. We found no measured thermodynamic level or formation energy of this defect in an amorphous film, so those and their trends with composition are unchecked. r²SCAN and HSE06 make H a shallow donor in crystalline ZnO, In₂O₃ and β-Ga₂O₃, as H or muonium is observed to be, while DD-PBE0 and HISS put its (+1/−1) level 0.3 eV under β-Ga₂O₃'s conduction edge. In dense amorphous InGaZnO₄ each method makes the lowest H⁺ stabler than the lowest H⁻ up to the conduction edge, in all eight cells, and in HSE06 no neutral atom was stable at any of 58 sites, as measured carriers and muons imply. A hydroxyl beside two trapped electrons, which was searched after that check, is stabler than the cell's lowest H⁺ at the edge in one of them in DD-PBE0 and HISS, and in none in r²SCAN or HSE06. With no bar set, H⁻'s filled level there (at the 50 or so sites where it stood out from the valence band) was on average 27% shallower in HSE06 than a measured state that grows with H but may be OH's, and 3 to 6% deeper in HISS and DD-PBE0. Five of hydrogen's harmonic wavenumbers in crystalline ZnO and In₂O₃ were 5.3% from measured ones in r²SCAN (root mean square, with the stretches' anharmonicity taken out), which just misses our bar of 5%. HSE06's gap of amorphous InGaZnO₄ is 21% under measured ones, and DD-PBE0's and HISS's are 8 to 9% over."}], "members": [{"member": "In₂O₃, in cells of 150 atoms, cooled at 30 K/ps", "note": "Over 15 of 18 sites, with a standard error of about 0.08. At 11 of those 15 sites it rests on a form that is shallow in r²SCAN, with a filled level over the conduction edge or within 0.3 eV of it, and half or more of such forms ionised in a larger cell of an In–Ga–Zn oxide.", "r²SCAN": 1.46, "HSE06": 1.35, "DD-PBE0": 1.09, "HISS": 1.05, "HSE06, relaxed": 1.3}, {"member": "In₂O₃, in cells of 180 atoms, cooled at 30 K/ps", "note": "Over 25 of 28 sites, with a standard error of about 0.05. At 16 of those 25 sites it rests on a form that is shallow in r²SCAN, with a filled level over the conduction edge or within 0.3 eV of it, and half or more of such forms ionised in a larger cell.", "r²SCAN": 1.26, "HSE06": 1.13, "DD-PBE0": 0.85, "HISS": 0.83, "HSE06, relaxed": 1.08}], "agreement": {"margin": 0.11, "all methods": {"on_each_member's_sign": {"agree": 2, "disagree": 0}, "on_each_pair's_order": {"agree": 1, "disagree": 0}}, "HSE06 against r²SCAN": {"on_each_member's_sign": {"agree": 2, "disagree": 0}, "on_each_pair's_order": {"agree": 1, "disagree": 0}, "mean_difference": -0.12, "mean_absolute_difference_as_percent_of_the_mean_size": 8.8, "mean_absolute_difference_in_changes_between_members_as_percent_of_their_mean_size": 10.0}, "DD-PBE0 against r²SCAN": {"on_each_member's_sign": {"agree": 2, "disagree": 0}, "on_each_pair's_order": {"agree": 1, "disagree": 0}, "mean_difference": -0.39, "mean_absolute_difference_as_percent_of_the_mean_size": 28.7, "mean_absolute_difference_in_changes_between_members_as_percent_of_their_mean_size": 20.0}, "HISS against r²SCAN": {"on_each_member's_sign": {"agree": 2, "disagree": 0}, "on_each_pair's_order": {"agree": 1, "disagree": 0}, "mean_difference": -0.42, "mean_absolute_difference_as_percent_of_the_mean_size": 30.9, "mean_absolute_difference_in_changes_between_members_as_percent_of_their_mean_size": 10.0}, "HSE06, relaxed against r²SCAN": {"on_each_member's_sign": {"agree": 2, "disagree": 0}, "on_each_pair's_order": {"agree": 1, "disagree": 0}, "mean_difference": -0.17, "mean_absolute_difference_as_percent_of_the_mean_size": 12.5, "mean_absolute_difference_in_changes_between_members_as_percent_of_their_mean_size": 10.0}}}, {"quantity": "the mean over sites of the formation energy at charge +1, in eV", "methods_and_checks": [{"for": ["In₂O₃, in cells of 150 atoms, cooled at 30 K/ps"], "about": "Plane-wave PAW DFT, in periodic amorphous cells of 52 to 72 metal atoms that a learned potential quenched and r²SCAN relaxed. r²SCAN found the structures, and the hybrids are single points there. DD-PBE0 has 1/ε∞ of exact exchange, and HISS is a double range-separated hybrid. \"HSE06, relaxed\" is no single point, but has each structure converged again in HSE06. At each charge DFT relaxed starting structures about the site, and for a full shell that stayed there a learned potential proposed more. The lowest form at the site was taken, which needn't be the lowest in the cell. Where hops were searched, it then settled, step by step, into any lower minimum that it reaches with its electrons kept, either over less than 0.2 eV or, if that minimum is no hop away, by a way no higher than its lowest hop. Values are for the settled form unless they say otherwise. H was searched throughout one sphere, of radius 3.5 Å about an O, so its forms lie at different places. At +1 it's a hydroxyl. At −1 it was searched as H⁻ on metal, and separately as a hydroxyl beside two electrons that metals trap within 4.2 Å of the H, and a level takes the lower of those in each method unless it says otherwise. That second search mostly began by drawing two metals together as the O between them made way, or by making room for a lone pair on any Sn, Sb or Ge. It had no learned potential, hops or settling, so how fast its form arises is unknown, and charge 0 wasn't started from it. A formation energy has the Fermi level at the conduction edge, counts O from ½O₂ and H from ½H₂ at rest, and has Kumagai and Oba's correction for a charge's images. A level (q/q′) is the Fermi level at which those charges tie. Levels are counted from the same method's conduction edge in the perfect cell, with its atoms at rest, so a negative one is in the gap and a positive one in the band. A site that has no such form, as one that traps nothing, has no value. Two sites of a cell that give the same values, as where they lead to one form, count once. The methods share their sites, so they can agree on a difference that is only the sites' scatter, and the margin is only about one standard error of a difference. A random sample of defects was repeated, across some tens of amorphous oxides of In or Sn with various other cations. From each method's conduction edge, 136 levels lay on average 0.53 eV higher in r²SCAN than in the RPA with G₀W₀'s edge, and 0.38 higher in HSE06 (20 and 14% of G₀W₀'s gap). DD-PBE0's and HISS's differed from the RPA's by 2 and 4% of it (root mean squares), though their gaps are 19 and 23% wider. None of those was a one-electron level, or that of a hydroxyl's own search. Shallow forms may ionise in a larger cell. Nothing that this method gives for defects in this film has been checked against measurements. Against six measured amorphous oxides with Sn or Mg, HSE06's gaps were on average 31% too narrow, and HISS's and DD-PBE0's 12 and 15% off (root mean squares). What follows is of the same method in oxides of In, Ga and Zn alone. We found no measured thermodynamic level or formation energy of this defect in an amorphous film, so those and their trends with composition are unchecked. r²SCAN and HSE06 make H a shallow donor in crystalline ZnO, In₂O₃ and β-Ga₂O₃, as H or muonium is observed to be, while DD-PBE0 and HISS put its (+1/−1) level 0.3 eV under β-Ga₂O₃'s conduction edge. In dense amorphous InGaZnO₄ each method makes the lowest H⁺ stabler than the lowest H⁻ up to the conduction edge, in all eight cells, and in HSE06 no neutral atom was stable at any of 58 sites, as measured carriers and muons imply. A hydroxyl beside two trapped electrons, which was searched after that check, is stabler than the cell's lowest H⁺ at the edge in one of them in DD-PBE0 and HISS, and in none in r²SCAN or HSE06. With no bar set, H⁻'s filled level there (at the 50 or so sites where it stood out from the valence band) was on average 27% shallower in HSE06 than a measured state that grows with H but may be OH's, and 3 to 6% deeper in HISS and DD-PBE0. Five of hydrogen's harmonic wavenumbers in crystalline ZnO and In₂O₃ were 5.3% from measured ones in r²SCAN (root mean square, with the stretches' anharmonicity taken out), which just misses our bar of 5%. HSE06's gap of amorphous InGaZnO₄ is 21% under measured ones, and DD-PBE0's and HISS's are 8 to 9% over."}, {"for": ["In₂O₃, in cells of 180 atoms, cooled at 30 K/ps"], "about": "Plane-wave PAW DFT, in periodic amorphous cells of about 72 metal atoms that a learned potential quenched and r²SCAN relaxed. r²SCAN found the structures, and the hybrids are single points there. DD-PBE0 has 1/ε∞ of exact exchange, and HISS is a double range-separated hybrid. \"HSE06, relaxed\" is no single point, but has each structure converged again in HSE06. At each charge DFT relaxed starting structures about the site, and for a full shell that stayed there a learned potential proposed more. The lowest form at the site was taken, which needn't be the lowest in the cell. Where hops were searched, it then settled, step by step, into any lower minimum that it reaches with its electrons kept, either over less than 0.2 eV or, if that minimum is no hop away, by a way no higher than its lowest hop. Values are for the settled form unless they say otherwise. H was searched throughout one sphere, of radius 3.5 Å about an O, so its forms lie at different places. At +1 it's a hydroxyl. At −1 it was searched as H⁻ on metal, and separately as a hydroxyl beside two electrons that metals trap within 4.2 Å of the H, and a level takes the lower of those in each method unless it says otherwise. That second search mostly began by drawing two metals together as the O between them made way. It had no learned potential, hops or settling, so how fast its form arises is unknown, and charge 0 wasn't started from it. A formation energy has the Fermi level at the conduction edge, counts O from ½O₂ and H from ½H₂ at rest, and has Kumagai and Oba's correction for a charge's images. A level (q/q′) is the Fermi level at which those charges tie. Levels are counted from the same method's conduction edge in the perfect cell, with its atoms at rest, so a negative one is in the gap and a positive one in the band. A site that has no such form, as one that traps nothing, has no value. Two sites of a cell that give the same values, as where they lead to one form, count once. The methods share their sites, so they can agree on a difference that is only the sites' scatter, and the margin is only about one standard error of a difference. From each method's conduction edge, 29 levels lay on average 0.57 eV higher in r²SCAN than in the RPA with G₀W₀'s edge, and 0.40 higher in HSE06 (19 and 14% of G₀W₀'s gap). DD-PBE0's and HISS's differed from the RPA's by 2 and 5% of it (root mean squares), though their gaps are 17% wider. In a larger sample r²SCAN's offset from the RPA was about 60% greater in Ga₂O₃ than in In-rich films, and HSE06's 35% (from seven and eight levels), so both probably understate a fall in levels with Ga. Shallow forms may ionise in a larger cell, and are commonest in films with little Ga. We found no measured thermodynamic level or formation energy of this defect in an amorphous film, so those and their trends with composition are unchecked. r²SCAN and HSE06 make H a shallow donor in crystalline ZnO, In₂O₃ and β-Ga₂O₃, as H or muonium is observed to be, while DD-PBE0 and HISS put its (+1/−1) level 0.3 eV under β-Ga₂O₃'s conduction edge. In dense amorphous InGaZnO₄ each method makes the lowest H⁺ stabler than the lowest H⁻ up to the conduction edge, in all eight cells, and in HSE06 no neutral atom was stable at any of 58 sites, as measured carriers and muons imply. A hydroxyl beside two trapped electrons, which was searched after that check, is stabler than the cell's lowest H⁺ at the edge in one of them in DD-PBE0 and HISS, and in none in r²SCAN or HSE06. With no bar set, H⁻'s filled level there (at the 50 or so sites where it stood out from the valence band) was on average 27% shallower in HSE06 than a measured state that grows with H but may be OH's, and 3 to 6% deeper in HISS and DD-PBE0. Five of hydrogen's harmonic wavenumbers in crystalline ZnO and In₂O₃ were 5.3% from measured ones in r²SCAN (root mean square, with the stretches' anharmonicity taken out), which just misses our bar of 5%. HSE06's gap of amorphous InGaZnO₄ is 21% under measured ones, and DD-PBE0's and HISS's are 8 to 9% over."}], "members": [{"member": "In₂O₃, in cells of 150 atoms, cooled at 30 K/ps", "note": "Over 17 of 18 sites, with a standard error of about 0.06.", "r²SCAN": -1.44, "HSE06": -1.35, "DD-PBE0": -1.09, "HISS": -1.0, "HSE06, relaxed": -1.32}, {"member": "In₂O₃, in cells of 180 atoms, cooled at 30 K/ps", "note": "Over 26 of 28 sites, with a standard error of about 0.05.", "r²SCAN": -1.55, "HSE06": -1.42, "DD-PBE0": -1.14, "HISS": -1.06, "HSE06, relaxed": -1.37}], "agreement": {"margin": 0.09, "all methods": {"on_each_member's_sign": {"agree": 2, "disagree": 0}, "on_each_pair's_order": {"agree": 0, "disagree": 0, "too_close_to_tell": 1}}, "HSE06 against r²SCAN": {"on_each_member's_sign": {"agree": 2, "disagree": 0}, "on_each_pair's_order": {"agree": 0, "disagree": 0, "too_close_to_tell": 1}, "mean_difference": 0.11, "mean_absolute_difference_as_percent_of_the_mean_size": 7.4, "mean_absolute_difference_in_changes_between_members_as_percent_of_their_mean_size": 36.4}, "DD-PBE0 against r²SCAN": {"on_each_member's_sign": {"agree": 2, "disagree": 0}, "on_each_pair's_order": {"agree": 0, "disagree": 0, "too_close_to_tell": 1}, "mean_difference": 0.38, "mean_absolute_difference_as_percent_of_the_mean_size": 25.4, "mean_absolute_difference_in_changes_between_members_as_percent_of_their_mean_size": 54.5}, "HISS against r²SCAN": {"on_each_member's_sign": {"agree": 2, "disagree": 0}, "on_each_pair's_order": {"agree": 0, "disagree": 0, "too_close_to_tell": 1}, "mean_difference": 0.465, "mean_absolute_difference_as_percent_of_the_mean_size": 31.1, "mean_absolute_difference_in_changes_between_members_as_percent_of_their_mean_size": 45.5}, "HSE06, relaxed against r²SCAN": {"on_each_member's_sign": {"agree": 2, "disagree": 0}, "on_each_pair's_order": {"agree": 0, "disagree": 0, "too_close_to_tell": 1}, "mean_difference": 0.15, "mean_absolute_difference_as_percent_of_the_mean_size": 10.0, "mean_absolute_difference_in_changes_between_members_as_percent_of_their_mean_size": 54.5}}}, {"quantity": "the mean over sites of the formation energy at charge −1, in eV", "methods_and_checks": [{"for": ["In₂O₃, in cells of 150 atoms, cooled at 30 K/ps"], "about": "Plane-wave PAW DFT, in periodic amorphous cells of 52 to 72 metal atoms that a learned potential quenched and r²SCAN relaxed. r²SCAN found the structures, and the hybrids are single points there. DD-PBE0 has 1/ε∞ of exact exchange, and HISS is a double range-separated hybrid. \"HSE06, relaxed\" is no single point, but has each structure converged again in HSE06. At each charge DFT relaxed starting structures about the site, and for a full shell that stayed there a learned potential proposed more. The lowest form at the site was taken, which needn't be the lowest in the cell. Where hops were searched, it then settled, step by step, into any lower minimum that it reaches with its electrons kept, either over less than 0.2 eV or, if that minimum is no hop away, by a way no higher than its lowest hop. Values are for the settled form unless they say otherwise. H was searched throughout one sphere, of radius 3.5 Å about an O, so its forms lie at different places. At +1 it's a hydroxyl. At −1 it was searched as H⁻ on metal, and separately as a hydroxyl beside two electrons that metals trap within 4.2 Å of the H, and a level takes the lower of those in each method unless it says otherwise. That second search mostly began by drawing two metals together as the O between them made way, or by making room for a lone pair on any Sn, Sb or Ge. It had no learned potential, hops or settling, so how fast its form arises is unknown, and charge 0 wasn't started from it. A formation energy has the Fermi level at the conduction edge, counts O from ½O₂ and H from ½H₂ at rest, and has Kumagai and Oba's correction for a charge's images. A level (q/q′) is the Fermi level at which those charges tie. Levels are counted from the same method's conduction edge in the perfect cell, with its atoms at rest, so a negative one is in the gap and a positive one in the band. A site that has no such form, as one that traps nothing, has no value. Two sites of a cell that give the same values, as where they lead to one form, count once. The methods share their sites, so they can agree on a difference that is only the sites' scatter, and the margin is only about one standard error of a difference. A random sample of defects was repeated, across some tens of amorphous oxides of In or Sn with various other cations. From each method's conduction edge, 136 levels lay on average 0.53 eV higher in r²SCAN than in the RPA with G₀W₀'s edge, and 0.38 higher in HSE06 (20 and 14% of G₀W₀'s gap). DD-PBE0's and HISS's differed from the RPA's by 2 and 4% of it (root mean squares), though their gaps are 19 and 23% wider. None of those was a one-electron level, or that of a hydroxyl's own search. Shallow forms may ionise in a larger cell. Nothing that this method gives for defects in this film has been checked against measurements. Against six measured amorphous oxides with Sn or Mg, HSE06's gaps were on average 31% too narrow, and HISS's and DD-PBE0's 12 and 15% off (root mean squares). What follows is of the same method in oxides of In, Ga and Zn alone. We found no measured thermodynamic level or formation energy of this defect in an amorphous film, so those and their trends with composition are unchecked. r²SCAN and HSE06 make H a shallow donor in crystalline ZnO, In₂O₃ and β-Ga₂O₃, as H or muonium is observed to be, while DD-PBE0 and HISS put its (+1/−1) level 0.3 eV under β-Ga₂O₃'s conduction edge. In dense amorphous InGaZnO₄ each method makes the lowest H⁺ stabler than the lowest H⁻ up to the conduction edge, in all eight cells, and in HSE06 no neutral atom was stable at any of 58 sites, as measured carriers and muons imply. A hydroxyl beside two trapped electrons, which was searched after that check, is stabler than the cell's lowest H⁺ at the edge in one of them in DD-PBE0 and HISS, and in none in r²SCAN or HSE06. With no bar set, H⁻'s filled level there (at the 50 or so sites where it stood out from the valence band) was on average 27% shallower in HSE06 than a measured state that grows with H but may be OH's, and 3 to 6% deeper in HISS and DD-PBE0. Five of hydrogen's harmonic wavenumbers in crystalline ZnO and In₂O₃ were 5.3% from measured ones in r²SCAN (root mean square, with the stretches' anharmonicity taken out), which just misses our bar of 5%. HSE06's gap of amorphous InGaZnO₄ is 21% under measured ones, and DD-PBE0's and HISS's are 8 to 9% over."}, {"for": ["In₂O₃, in cells of 180 atoms, cooled at 30 K/ps"], "about": "Plane-wave PAW DFT, in periodic amorphous cells of about 72 metal atoms that a learned potential quenched and r²SCAN relaxed. r²SCAN found the structures, and the hybrids are single points there. DD-PBE0 has 1/ε∞ of exact exchange, and HISS is a double range-separated hybrid. \"HSE06, relaxed\" is no single point, but has each structure converged again in HSE06. At each charge DFT relaxed starting structures about the site, and for a full shell that stayed there a learned potential proposed more. The lowest form at the site was taken, which needn't be the lowest in the cell. Where hops were searched, it then settled, step by step, into any lower minimum that it reaches with its electrons kept, either over less than 0.2 eV or, if that minimum is no hop away, by a way no higher than its lowest hop. Values are for the settled form unless they say otherwise. H was searched throughout one sphere, of radius 3.5 Å about an O, so its forms lie at different places. At +1 it's a hydroxyl. At −1 it was searched as H⁻ on metal, and separately as a hydroxyl beside two electrons that metals trap within 4.2 Å of the H, and a level takes the lower of those in each method unless it says otherwise. That second search mostly began by drawing two metals together as the O between them made way. It had no learned potential, hops or settling, so how fast its form arises is unknown, and charge 0 wasn't started from it. A formation energy has the Fermi level at the conduction edge, counts O from ½O₂ and H from ½H₂ at rest, and has Kumagai and Oba's correction for a charge's images. A level (q/q′) is the Fermi level at which those charges tie. Levels are counted from the same method's conduction edge in the perfect cell, with its atoms at rest, so a negative one is in the gap and a positive one in the band. A site that has no such form, as one that traps nothing, has no value. Two sites of a cell that give the same values, as where they lead to one form, count once. The methods share their sites, so they can agree on a difference that is only the sites' scatter, and the margin is only about one standard error of a difference. From each method's conduction edge, 29 levels lay on average 0.57 eV higher in r²SCAN than in the RPA with G₀W₀'s edge, and 0.40 higher in HSE06 (19 and 14% of G₀W₀'s gap). DD-PBE0's and HISS's differed from the RPA's by 2 and 5% of it (root mean squares), though their gaps are 17% wider. In a larger sample r²SCAN's offset from the RPA was about 60% greater in Ga₂O₃ than in In-rich films, and HSE06's 35% (from seven and eight levels), so both probably understate a fall in levels with Ga. Shallow forms may ionise in a larger cell, and are commonest in films with little Ga. We found no measured thermodynamic level or formation energy of this defect in an amorphous film, so those and their trends with composition are unchecked. r²SCAN and HSE06 make H a shallow donor in crystalline ZnO, In₂O₃ and β-Ga₂O₃, as H or muonium is observed to be, while DD-PBE0 and HISS put its (+1/−1) level 0.3 eV under β-Ga₂O₃'s conduction edge. In dense amorphous InGaZnO₄ each method makes the lowest H⁺ stabler than the lowest H⁻ up to the conduction edge, in all eight cells, and in HSE06 no neutral atom was stable at any of 58 sites, as measured carriers and muons imply. A hydroxyl beside two trapped electrons, which was searched after that check, is stabler than the cell's lowest H⁺ at the edge in one of them in DD-PBE0 and HISS, and in none in r²SCAN or HSE06. With no bar set, H⁻'s filled level there (at the 50 or so sites where it stood out from the valence band) was on average 27% shallower in HSE06 than a measured state that grows with H but may be OH's, and 3 to 6% deeper in HISS and DD-PBE0. Five of hydrogen's harmonic wavenumbers in crystalline ZnO and In₂O₃ were 5.3% from measured ones in r²SCAN (root mean square, with the stretches' anharmonicity taken out), which just misses our bar of 5%. HSE06's gap of amorphous InGaZnO₄ is 21% under measured ones, and DD-PBE0's and HISS's are 8 to 9% over."}], "members": [{"member": "In₂O₃, in cells of 150 atoms, cooled at 30 K/ps", "note": "Over 16 of 18 sites, with a standard error of about 0.17. At 11 of those 16 sites it rests on a form that is shallow in r²SCAN, with a filled level over the conduction edge or within 0.3 eV of it, and half or more of such forms ionised in a larger cell of an In–Ga–Zn oxide.", "r²SCAN": 1.44, "HSE06": 1.3, "DD-PBE0": 1.04, "HISS": 1.04, "HSE06, relaxed": 1.24}, {"member": "In₂O₃, in cells of 180 atoms, cooled at 30 K/ps", "note": "Over 25 of 28 sites, with a standard error of about 0.10. At 17 of those 25 sites it rests on a form that is shallow in r²SCAN, with a filled level over the conduction edge or within 0.3 eV of it, and half or more of such forms ionised in a larger cell.", "r²SCAN": 0.94, "HSE06": 0.82, "DD-PBE0": 0.54, "HISS": 0.57, "HSE06, relaxed": 0.77}], "agreement": {"margin": 0.25, "all methods": {"on_each_member's_sign": {"agree": 2, "disagree": 0}, "on_each_pair's_order": {"agree": 1, "disagree": 0}}, "HSE06 against r²SCAN": {"on_each_member's_sign": {"agree": 2, "disagree": 0}, "on_each_pair's_order": {"agree": 1, "disagree": 0}, "mean_difference": -0.13, "mean_absolute_difference_as_percent_of_the_mean_size": 10.9, "mean_absolute_difference_in_changes_between_members_as_percent_of_their_mean_size": 4.0}, "DD-PBE0 against r²SCAN": {"on_each_member's_sign": {"agree": 2, "disagree": 0}, "on_each_pair's_order": {"agree": 1, "disagree": 0}, "mean_difference": -0.4, "mean_absolute_difference_as_percent_of_the_mean_size": 33.6, "mean_absolute_difference_in_changes_between_members_as_percent_of_their_mean_size": 0.0}, "HISS against r²SCAN": {"on_each_member's_sign": {"agree": 2, "disagree": 0}, "on_each_pair's_order": {"agree": 1, "disagree": 0}, "mean_difference": -0.385, "mean_absolute_difference_as_percent_of_the_mean_size": 32.4, "mean_absolute_difference_in_changes_between_members_as_percent_of_their_mean_size": 6.0}, "HSE06, relaxed against r²SCAN": {"on_each_member's_sign": {"agree": 2, "disagree": 0}, "on_each_pair's_order": {"agree": 1, "disagree": 0}, "mean_difference": -0.185, "mean_absolute_difference_as_percent_of_the_mean_size": 15.5, "mean_absolute_difference_in_changes_between_members_as_percent_of_their_mean_size": 6.0}}}, {"quantity": "the mean over sites of the highest filled Kohn–Sham level with over 8% on H, where that is near or over the valence edge, at charge −1, from the conduction edge, in eV", "methods_and_checks": [{"for": ["In₂O₃, in cells of 150 atoms, cooled at 30 K/ps"], "about": "Plane-wave PAW DFT, in periodic amorphous cells of 52 to 72 metal atoms that a learned potential quenched and r²SCAN relaxed. r²SCAN found the structures, and the hybrids are single points there. DD-PBE0 has 1/ε∞ of exact exchange, and HISS is a double range-separated hybrid. \"HSE06, relaxed\" is no single point, but has each structure converged again in HSE06. At each charge DFT relaxed starting structures about the site, and for a full shell that stayed there a learned potential proposed more. The lowest form at the site was taken, which needn't be the lowest in the cell. Where hops were searched, it then settled, step by step, into any lower minimum that it reaches with its electrons kept, either over less than 0.2 eV or, if that minimum is no hop away, by a way no higher than its lowest hop. Values are for the settled form unless they say otherwise. H was searched throughout one sphere, of radius 3.5 Å about an O, so its forms lie at different places. At +1 it's a hydroxyl. At −1 it was searched as H⁻ on metal, and separately as a hydroxyl beside two electrons that metals trap within 4.2 Å of the H, and a level takes the lower of those in each method unless it says otherwise. That second search mostly began by drawing two metals together as the O between them made way, or by making room for a lone pair on any Sn, Sb or Ge. It had no learned potential, hops or settling, so how fast its form arises is unknown, and charge 0 wasn't started from it. A formation energy has the Fermi level at the conduction edge, counts O from ½O₂ and H from ½H₂ at rest, and has Kumagai and Oba's correction for a charge's images. A level (q/q′) is the Fermi level at which those charges tie. Levels are counted from the same method's conduction edge in the perfect cell, with its atoms at rest, so a negative one is in the gap and a positive one in the band. A site that has no such form, as one that traps nothing, has no value. Two sites of a cell that give the same values, as where they lead to one form, count once. The methods share their sites, so they can agree on a difference that is only the sites' scatter, and the margin is only about one standard error of a difference. A random sample of defects was repeated, across some tens of amorphous oxides of In or Sn with various other cations. From each method's conduction edge, 136 levels lay on average 0.53 eV higher in r²SCAN than in the RPA with G₀W₀'s edge, and 0.38 higher in HSE06 (20 and 14% of G₀W₀'s gap). DD-PBE0's and HISS's differed from the RPA's by 2 and 4% of it (root mean squares), though their gaps are 19 and 23% wider. None of those was a one-electron level, or that of a hydroxyl's own search. Shallow forms may ionise in a larger cell. Nothing that this method gives for defects in this film has been checked against measurements. Against six measured amorphous oxides with Sn or Mg, HSE06's gaps were on average 31% too narrow, and HISS's and DD-PBE0's 12 and 15% off (root mean squares). What follows is of the same method in oxides of In, Ga and Zn alone. We found no measured thermodynamic level or formation energy of this defect in an amorphous film, so those and their trends with composition are unchecked. r²SCAN and HSE06 make H a shallow donor in crystalline ZnO, In₂O₃ and β-Ga₂O₃, as H or muonium is observed to be, while DD-PBE0 and HISS put its (+1/−1) level 0.3 eV under β-Ga₂O₃'s conduction edge. In dense amorphous InGaZnO₄ each method makes the lowest H⁺ stabler than the lowest H⁻ up to the conduction edge, in all eight cells, and in HSE06 no neutral atom was stable at any of 58 sites, as measured carriers and muons imply. A hydroxyl beside two trapped electrons, which was searched after that check, is stabler than the cell's lowest H⁺ at the edge in one of them in DD-PBE0 and HISS, and in none in r²SCAN or HSE06. With no bar set, H⁻'s filled level there (at the 50 or so sites where it stood out from the valence band) was on average 27% shallower in HSE06 than a measured state that grows with H but may be OH's, and 3 to 6% deeper in HISS and DD-PBE0. Five of hydrogen's harmonic wavenumbers in crystalline ZnO and In₂O₃ were 5.3% from measured ones in r²SCAN (root mean square, with the stretches' anharmonicity taken out), which just misses our bar of 5%. HSE06's gap of amorphous InGaZnO₄ is 21% under measured ones, and DD-PBE0's and HISS's are 8 to 9% over."}, {"for": ["In₂O₃, in cells of 180 atoms, cooled at 30 K/ps"], "about": "Plane-wave PAW DFT, in periodic amorphous cells of about 72 metal atoms that a learned potential quenched and r²SCAN relaxed. r²SCAN found the structures, and the hybrids are single points there. DD-PBE0 has 1/ε∞ of exact exchange, and HISS is a double range-separated hybrid. \"HSE06, relaxed\" is no single point, but has each structure converged again in HSE06. At each charge DFT relaxed starting structures about the site, and for a full shell that stayed there a learned potential proposed more. The lowest form at the site was taken, which needn't be the lowest in the cell. Where hops were searched, it then settled, step by step, into any lower minimum that it reaches with its electrons kept, either over less than 0.2 eV or, if that minimum is no hop away, by a way no higher than its lowest hop. Values are for the settled form unless they say otherwise. H was searched throughout one sphere, of radius 3.5 Å about an O, so its forms lie at different places. At +1 it's a hydroxyl. At −1 it was searched as H⁻ on metal, and separately as a hydroxyl beside two electrons that metals trap within 4.2 Å of the H, and a level takes the lower of those in each method unless it says otherwise. That second search mostly began by drawing two metals together as the O between them made way. It had no learned potential, hops or settling, so how fast its form arises is unknown, and charge 0 wasn't started from it. A formation energy has the Fermi level at the conduction edge, counts O from ½O₂ and H from ½H₂ at rest, and has Kumagai and Oba's correction for a charge's images. A level (q/q′) is the Fermi level at which those charges tie. Levels are counted from the same method's conduction edge in the perfect cell, with its atoms at rest, so a negative one is in the gap and a positive one in the band. A site that has no such form, as one that traps nothing, has no value. Two sites of a cell that give the same values, as where they lead to one form, count once. The methods share their sites, so they can agree on a difference that is only the sites' scatter, and the margin is only about one standard error of a difference. From each method's conduction edge, 29 levels lay on average 0.57 eV higher in r²SCAN than in the RPA with G₀W₀'s edge, and 0.40 higher in HSE06 (19 and 14% of G₀W₀'s gap). DD-PBE0's and HISS's differed from the RPA's by 2 and 5% of it (root mean squares), though their gaps are 17% wider. In a larger sample r²SCAN's offset from the RPA was about 60% greater in Ga₂O₃ than in In-rich films, and HSE06's 35% (from seven and eight levels), so both probably understate a fall in levels with Ga. Shallow forms may ionise in a larger cell, and are commonest in films with little Ga. We found no measured thermodynamic level or formation energy of this defect in an amorphous film, so those and their trends with composition are unchecked. r²SCAN and HSE06 make H a shallow donor in crystalline ZnO, In₂O₃ and β-Ga₂O₃, as H or muonium is observed to be, while DD-PBE0 and HISS put its (+1/−1) level 0.3 eV under β-Ga₂O₃'s conduction edge. In dense amorphous InGaZnO₄ each method makes the lowest H⁺ stabler than the lowest H⁻ up to the conduction edge, in all eight cells, and in HSE06 no neutral atom was stable at any of 58 sites, as measured carriers and muons imply. A hydroxyl beside two trapped electrons, which was searched after that check, is stabler than the cell's lowest H⁺ at the edge in one of them in DD-PBE0 and HISS, and in none in r²SCAN or HSE06. With no bar set, H⁻'s filled level there (at the 50 or so sites where it stood out from the valence band) was on average 27% shallower in HSE06 than a measured state that grows with H but may be OH's, and 3 to 6% deeper in HISS and DD-PBE0. Five of hydrogen's harmonic wavenumbers in crystalline ZnO and In₂O₃ were 5.3% from measured ones in r²SCAN (root mean square, with the stretches' anharmonicity taken out), which just misses our bar of 5%. HSE06's gap of amorphous InGaZnO₄ is 21% under measured ones, and DD-PBE0's and HISS's are 8 to 9% over."}], "members": [{"member": "In₂O₃, in cells of 150 atoms, cooled at 30 K/ps", "note": "Over 16 of 18 sites, with a standard error of about 0.05. It leaves out any site whose level is buried in the valence band in one of these methods, and so may be too shallow.", "HSE06": -1.42, "DD-PBE0": -2.0, "HISS": -2.21, "HSE06, relaxed": -1.49}, {"member": "In₂O₃, in cells of 180 atoms, cooled at 30 K/ps", "note": "Over 22 of 28 sites, with a standard error of about 0.03. It leaves out any site whose level is buried in the valence band in one of these methods, and so may be too shallow.", "r²SCAN": -0.79, "HSE06": -1.55, "DD-PBE0": -2.17, "HISS": -2.33, "HSE06, relaxed": -1.61}], "agreement": {"margin": 0.07, "all methods": {"on_each_member's_sign": {"agree": 2, "disagree": 0}, "on_each_pair's_order": {"agree": 1, "disagree": 0}}, "DD-PBE0 against HSE06": {"on_each_member's_sign": {"agree": 2, "disagree": 0}, "on_each_pair's_order": {"agree": 1, "disagree": 0}, "mean_difference": -0.6, "mean_absolute_difference_as_percent_of_the_mean_size": 40.4, "mean_absolute_difference_in_changes_between_members_as_percent_of_their_mean_size": 30.8}, "HISS against HSE06": {"on_each_member's_sign": {"agree": 2, "disagree": 0}, "on_each_pair's_order": {"agree": 1, "disagree": 0}, "mean_difference": -0.785, "mean_absolute_difference_as_percent_of_the_mean_size": 52.9, "mean_absolute_difference_in_changes_between_members_as_percent_of_their_mean_size": 7.7}, "HSE06, relaxed against HSE06": {"on_each_member's_sign": {"agree": 2, "disagree": 0}, "on_each_pair's_order": {"agree": 1, "disagree": 0}, "mean_difference": -0.065, "mean_absolute_difference_as_percent_of_the_mean_size": 4.4, "mean_absolute_difference_in_changes_between_members_as_percent_of_their_mean_size": 7.7}}}, {"quantity": "the mean over sites of the trapped electrons' Kohn–Sham level, where it's the highest filled one, at charge −1, from the conduction edge, in eV", "methods_and_checks": [{"for": ["In₂O₃, in cells of 150 atoms, cooled at 30 K/ps"], "about": "Plane-wave PAW DFT, in periodic amorphous cells of 52 to 72 metal atoms that a learned potential quenched and r²SCAN relaxed. r²SCAN found the structures, and the hybrids are single points there. DD-PBE0 has 1/ε∞ of exact exchange, and HISS is a double range-separated hybrid. \"HSE06, relaxed\" is no single point, but has each structure converged again in HSE06. At each charge DFT relaxed starting structures about the site, and for a full shell that stayed there a learned potential proposed more. The lowest form at the site was taken, which needn't be the lowest in the cell. Where hops were searched, it then settled, step by step, into any lower minimum that it reaches with its electrons kept, either over less than 0.2 eV or, if that minimum is no hop away, by a way no higher than its lowest hop. Values are for the settled form unless they say otherwise. H was searched throughout one sphere, of radius 3.5 Å about an O, so its forms lie at different places. At +1 it's a hydroxyl. At −1 it was searched as H⁻ on metal, and separately as a hydroxyl beside two electrons that metals trap within 4.2 Å of the H, and a level takes the lower of those in each method unless it says otherwise. That second search mostly began by drawing two metals together as the O between them made way, or by making room for a lone pair on any Sn, Sb or Ge. It had no learned potential, hops or settling, so how fast its form arises is unknown, and charge 0 wasn't started from it. A formation energy has the Fermi level at the conduction edge, counts O from ½O₂ and H from ½H₂ at rest, and has Kumagai and Oba's correction for a charge's images. A level (q/q′) is the Fermi level at which those charges tie. Levels are counted from the same method's conduction edge in the perfect cell, with its atoms at rest, so a negative one is in the gap and a positive one in the band. A site that has no such form, as one that traps nothing, has no value. Two sites of a cell that give the same values, as where they lead to one form, count once. The methods share their sites, so they can agree on a difference that is only the sites' scatter, and the margin is only about one standard error of a difference. A random sample of defects was repeated, across some tens of amorphous oxides of In or Sn with various other cations. From each method's conduction edge, 136 levels lay on average 0.53 eV higher in r²SCAN than in the RPA with G₀W₀'s edge, and 0.38 higher in HSE06 (20 and 14% of G₀W₀'s gap). DD-PBE0's and HISS's differed from the RPA's by 2 and 4% of it (root mean squares), though their gaps are 19 and 23% wider. None of those was a one-electron level, or that of a hydroxyl's own search. Shallow forms may ionise in a larger cell. Nothing that this method gives for defects in this film has been checked against measurements. Against six measured amorphous oxides with Sn or Mg, HSE06's gaps were on average 31% too narrow, and HISS's and DD-PBE0's 12 and 15% off (root mean squares). What follows is of the same method in oxides of In, Ga and Zn alone. We found no measured thermodynamic level or formation energy of this defect in an amorphous film, so those and their trends with composition are unchecked. r²SCAN and HSE06 make H a shallow donor in crystalline ZnO, In₂O₃ and β-Ga₂O₃, as H or muonium is observed to be, while DD-PBE0 and HISS put its (+1/−1) level 0.3 eV under β-Ga₂O₃'s conduction edge. In dense amorphous InGaZnO₄ each method makes the lowest H⁺ stabler than the lowest H⁻ up to the conduction edge, in all eight cells, and in HSE06 no neutral atom was stable at any of 58 sites, as measured carriers and muons imply. A hydroxyl beside two trapped electrons, which was searched after that check, is stabler than the cell's lowest H⁺ at the edge in one of them in DD-PBE0 and HISS, and in none in r²SCAN or HSE06. With no bar set, H⁻'s filled level there (at the 50 or so sites where it stood out from the valence band) was on average 27% shallower in HSE06 than a measured state that grows with H but may be OH's, and 3 to 6% deeper in HISS and DD-PBE0. Five of hydrogen's harmonic wavenumbers in crystalline ZnO and In₂O₃ were 5.3% from measured ones in r²SCAN (root mean square, with the stretches' anharmonicity taken out), which just misses our bar of 5%. HSE06's gap of amorphous InGaZnO₄ is 21% under measured ones, and DD-PBE0's and HISS's are 8 to 9% over."}, {"for": ["In₂O₃, in cells of 180 atoms, cooled at 30 K/ps"], "about": "Plane-wave PAW DFT, in periodic amorphous cells of about 72 metal atoms that a learned potential quenched and r²SCAN relaxed. r²SCAN found the structures, and the hybrids are single points there. DD-PBE0 has 1/ε∞ of exact exchange, and HISS is a double range-separated hybrid. \"HSE06, relaxed\" is no single point, but has each structure converged again in HSE06. At each charge DFT relaxed starting structures about the site, and for a full shell that stayed there a learned potential proposed more. The lowest form at the site was taken, which needn't be the lowest in the cell. Where hops were searched, it then settled, step by step, into any lower minimum that it reaches with its electrons kept, either over less than 0.2 eV or, if that minimum is no hop away, by a way no higher than its lowest hop. Values are for the settled form unless they say otherwise. H was searched throughout one sphere, of radius 3.5 Å about an O, so its forms lie at different places. At +1 it's a hydroxyl. At −1 it was searched as H⁻ on metal, and separately as a hydroxyl beside two electrons that metals trap within 4.2 Å of the H, and a level takes the lower of those in each method unless it says otherwise. That second search mostly began by drawing two metals together as the O between them made way. It had no learned potential, hops or settling, so how fast its form arises is unknown, and charge 0 wasn't started from it. A formation energy has the Fermi level at the conduction edge, counts O from ½O₂ and H from ½H₂ at rest, and has Kumagai and Oba's correction for a charge's images. A level (q/q′) is the Fermi level at which those charges tie. Levels are counted from the same method's conduction edge in the perfect cell, with its atoms at rest, so a negative one is in the gap and a positive one in the band. A site that has no such form, as one that traps nothing, has no value. Two sites of a cell that give the same values, as where they lead to one form, count once. The methods share their sites, so they can agree on a difference that is only the sites' scatter, and the margin is only about one standard error of a difference. From each method's conduction edge, 29 levels lay on average 0.57 eV higher in r²SCAN than in the RPA with G₀W₀'s edge, and 0.40 higher in HSE06 (19 and 14% of G₀W₀'s gap). DD-PBE0's and HISS's differed from the RPA's by 2 and 5% of it (root mean squares), though their gaps are 17% wider. In a larger sample r²SCAN's offset from the RPA was about 60% greater in Ga₂O₃ than in In-rich films, and HSE06's 35% (from seven and eight levels), so both probably understate a fall in levels with Ga. Shallow forms may ionise in a larger cell, and are commonest in films with little Ga. We found no measured thermodynamic level or formation energy of this defect in an amorphous film, so those and their trends with composition are unchecked. r²SCAN and HSE06 make H a shallow donor in crystalline ZnO, In₂O₃ and β-Ga₂O₃, as H or muonium is observed to be, while DD-PBE0 and HISS put its (+1/−1) level 0.3 eV under β-Ga₂O₃'s conduction edge. In dense amorphous InGaZnO₄ each method makes the lowest H⁺ stabler than the lowest H⁻ up to the conduction edge, in all eight cells, and in HSE06 no neutral atom was stable at any of 58 sites, as measured carriers and muons imply. A hydroxyl beside two trapped electrons, which was searched after that check, is stabler than the cell's lowest H⁺ at the edge in one of them in DD-PBE0 and HISS, and in none in r²SCAN or HSE06. With no bar set, H⁻'s filled level there (at the 50 or so sites where it stood out from the valence band) was on average 27% shallower in HSE06 than a measured state that grows with H but may be OH's, and 3 to 6% deeper in HISS and DD-PBE0. Five of hydrogen's harmonic wavenumbers in crystalline ZnO and In₂O₃ were 5.3% from measured ones in r²SCAN (root mean square, with the stretches' anharmonicity taken out), which just misses our bar of 5%. HSE06's gap of amorphous InGaZnO₄ is 21% under measured ones, and DD-PBE0's and HISS's are 8 to 9% over."}], "members": [{"member": "In₂O₃, in cells of 150 atoms, cooled at 30 K/ps", "note": "Over 16 of 18 sites, with a standard error of about 0.07. It leaves out any site whose level is buried in the valence band in one of these methods, and so may be too shallow. At 15 of those 16 sites it rests on a form that is shallow in r²SCAN, with a filled level over the conduction edge or within 0.3 eV of it, and half or more of such forms ionised in a larger cell of an In–Ga–Zn oxide.", "r²SCAN": 0.03, "HSE06": -0.4, "DD-PBE0": -0.96, "HISS": -0.86, "HSE06, relaxed": -0.57}, {"member": "In₂O₃, in cells of 180 atoms, cooled at 30 K/ps", "note": "Over 25 of 28 sites, with a standard error of about 0.07. It leaves out any site whose level is buried in the valence band in one of these methods, and so may be too shallow. At 19 of those 25 sites it rests on a form that is shallow in r²SCAN, with a filled level over the conduction edge or within 0.3 eV of it, and half or more of such forms ionised in a larger cell.", "r²SCAN": -0.06, "HSE06": -0.5, "DD-PBE0": -1.09, "HISS": -0.94, "HSE06, relaxed": -0.67}], "agreement": {"margin": 0.1, "all methods": {"on_each_member's_sign": {"agree": 0, "disagree": 0, "too_close_to_tell": 2}, "on_each_pair's_order": {"agree": 0, "disagree": 0, "too_close_to_tell": 1}}, "HSE06 against r²SCAN": {"on_each_member's_sign": {"agree": 0, "disagree": 0, "too_close_to_tell": 2}, "on_each_pair's_order": {"agree": 0, "disagree": 0, "too_close_to_tell": 1}, "mean_difference": -0.435, "mean_absolute_difference_as_percent_of_the_mean_size": null, "mean_absolute_difference_in_changes_between_members_as_percent_of_their_mean_size": null}, "DD-PBE0 against r²SCAN": {"on_each_member's_sign": {"agree": 0, "disagree": 0, "too_close_to_tell": 2}, "on_each_pair's_order": {"agree": 0, "disagree": 0, "too_close_to_tell": 1}, "mean_difference": -1.01, "mean_absolute_difference_as_percent_of_the_mean_size": null, "mean_absolute_difference_in_changes_between_members_as_percent_of_their_mean_size": null}, "HISS against r²SCAN": {"on_each_member's_sign": {"agree": 0, "disagree": 0, "too_close_to_tell": 2}, "on_each_pair's_order": {"agree": 0, "disagree": 0, "too_close_to_tell": 1}, "mean_difference": -0.885, "mean_absolute_difference_as_percent_of_the_mean_size": null, "mean_absolute_difference_in_changes_between_members_as_percent_of_their_mean_size": null}, "HSE06, relaxed against r²SCAN": {"on_each_member's_sign": {"agree": 0, "disagree": 0, "too_close_to_tell": 2}, "on_each_pair's_order": {"agree": 0, "disagree": 0, "too_close_to_tell": 1}, "mean_difference": -0.605, "mean_absolute_difference_as_percent_of_the_mean_size": null, "mean_absolute_difference_in_changes_between_members_as_percent_of_their_mean_size": null}}}, {"quantity": "the mean over sites of the level (+1/−1) from the conduction edge with H⁻ alone at −1, in eV", "methods_and_checks": [{"for": ["In₂O₃, in cells of 150 atoms, cooled at 30 K/ps"], "about": "Plane-wave PAW DFT, in periodic amorphous cells of 52 to 72 metal atoms that a learned potential quenched and r²SCAN relaxed. r²SCAN found the structures, and the hybrids are single points there. DD-PBE0 has 1/ε∞ of exact exchange, and HISS is a double range-separated hybrid. \"HSE06, relaxed\" is no single point, but has each structure converged again in HSE06. At each charge DFT relaxed starting structures about the site, and for a full shell that stayed there a learned potential proposed more. The lowest form at the site was taken, which needn't be the lowest in the cell. Where hops were searched, it then settled, step by step, into any lower minimum that it reaches with its electrons kept, either over less than 0.2 eV or, if that minimum is no hop away, by a way no higher than its lowest hop. Values are for the settled form unless they say otherwise. H was searched throughout one sphere, of radius 3.5 Å about an O, so its forms lie at different places. At +1 it's a hydroxyl. At −1 it was searched as H⁻ on metal, and separately as a hydroxyl beside two electrons that metals trap within 4.2 Å of the H, and a level takes the lower of those in each method unless it says otherwise. That second search mostly began by drawing two metals together as the O between them made way, or by making room for a lone pair on any Sn, Sb or Ge. It had no learned potential, hops or settling, so how fast its form arises is unknown, and charge 0 wasn't started from it. A formation energy has the Fermi level at the conduction edge, counts O from ½O₂ and H from ½H₂ at rest, and has Kumagai and Oba's correction for a charge's images. A level (q/q′) is the Fermi level at which those charges tie. Levels are counted from the same method's conduction edge in the perfect cell, with its atoms at rest, so a negative one is in the gap and a positive one in the band. A site that has no such form, as one that traps nothing, has no value. Two sites of a cell that give the same values, as where they lead to one form, count once. The methods share their sites, so they can agree on a difference that is only the sites' scatter, and the margin is only about one standard error of a difference. A random sample of defects was repeated, across some tens of amorphous oxides of In or Sn with various other cations. From each method's conduction edge, 136 levels lay on average 0.53 eV higher in r²SCAN than in the RPA with G₀W₀'s edge, and 0.38 higher in HSE06 (20 and 14% of G₀W₀'s gap). DD-PBE0's and HISS's differed from the RPA's by 2 and 4% of it (root mean squares), though their gaps are 19 and 23% wider. None of those was a one-electron level, or that of a hydroxyl's own search. Shallow forms may ionise in a larger cell. Nothing that this method gives for defects in this film has been checked against measurements. Against six measured amorphous oxides with Sn or Mg, HSE06's gaps were on average 31% too narrow, and HISS's and DD-PBE0's 12 and 15% off (root mean squares). What follows is of the same method in oxides of In, Ga and Zn alone. We found no measured thermodynamic level or formation energy of this defect in an amorphous film, so those and their trends with composition are unchecked. r²SCAN and HSE06 make H a shallow donor in crystalline ZnO, In₂O₃ and β-Ga₂O₃, as H or muonium is observed to be, while DD-PBE0 and HISS put its (+1/−1) level 0.3 eV under β-Ga₂O₃'s conduction edge. In dense amorphous InGaZnO₄ each method makes the lowest H⁺ stabler than the lowest H⁻ up to the conduction edge, in all eight cells, and in HSE06 no neutral atom was stable at any of 58 sites, as measured carriers and muons imply. A hydroxyl beside two trapped electrons, which was searched after that check, is stabler than the cell's lowest H⁺ at the edge in one of them in DD-PBE0 and HISS, and in none in r²SCAN or HSE06. With no bar set, H⁻'s filled level there (at the 50 or so sites where it stood out from the valence band) was on average 27% shallower in HSE06 than a measured state that grows with H but may be OH's, and 3 to 6% deeper in HISS and DD-PBE0. Five of hydrogen's harmonic wavenumbers in crystalline ZnO and In₂O₃ were 5.3% from measured ones in r²SCAN (root mean square, with the stretches' anharmonicity taken out), which just misses our bar of 5%. HSE06's gap of amorphous InGaZnO₄ is 21% under measured ones, and DD-PBE0's and HISS's are 8 to 9% over."}, {"for": ["In₂O₃, in cells of 180 atoms, cooled at 30 K/ps"], "about": "Plane-wave PAW DFT, in periodic amorphous cells of about 72 metal atoms that a learned potential quenched and r²SCAN relaxed. r²SCAN found the structures, and the hybrids are single points there. DD-PBE0 has 1/ε∞ of exact exchange, and HISS is a double range-separated hybrid. \"HSE06, relaxed\" is no single point, but has each structure converged again in HSE06. At each charge DFT relaxed starting structures about the site, and for a full shell that stayed there a learned potential proposed more. The lowest form at the site was taken, which needn't be the lowest in the cell. Where hops were searched, it then settled, step by step, into any lower minimum that it reaches with its electrons kept, either over less than 0.2 eV or, if that minimum is no hop away, by a way no higher than its lowest hop. Values are for the settled form unless they say otherwise. H was searched throughout one sphere, of radius 3.5 Å about an O, so its forms lie at different places. At +1 it's a hydroxyl. At −1 it was searched as H⁻ on metal, and separately as a hydroxyl beside two electrons that metals trap within 4.2 Å of the H, and a level takes the lower of those in each method unless it says otherwise. That second search mostly began by drawing two metals together as the O between them made way. It had no learned potential, hops or settling, so how fast its form arises is unknown, and charge 0 wasn't started from it. A formation energy has the Fermi level at the conduction edge, counts O from ½O₂ and H from ½H₂ at rest, and has Kumagai and Oba's correction for a charge's images. A level (q/q′) is the Fermi level at which those charges tie. Levels are counted from the same method's conduction edge in the perfect cell, with its atoms at rest, so a negative one is in the gap and a positive one in the band. A site that has no such form, as one that traps nothing, has no value. Two sites of a cell that give the same values, as where they lead to one form, count once. The methods share their sites, so they can agree on a difference that is only the sites' scatter, and the margin is only about one standard error of a difference. From each method's conduction edge, 29 levels lay on average 0.57 eV higher in r²SCAN than in the RPA with G₀W₀'s edge, and 0.40 higher in HSE06 (19 and 14% of G₀W₀'s gap). DD-PBE0's and HISS's differed from the RPA's by 2 and 5% of it (root mean squares), though their gaps are 17% wider. In a larger sample r²SCAN's offset from the RPA was about 60% greater in Ga₂O₃ than in In-rich films, and HSE06's 35% (from seven and eight levels), so both probably understate a fall in levels with Ga. Shallow forms may ionise in a larger cell, and are commonest in films with little Ga. We found no measured thermodynamic level or formation energy of this defect in an amorphous film, so those and their trends with composition are unchecked. r²SCAN and HSE06 make H a shallow donor in crystalline ZnO, In₂O₃ and β-Ga₂O₃, as H or muonium is observed to be, while DD-PBE0 and HISS put its (+1/−1) level 0.3 eV under β-Ga₂O₃'s conduction edge. In dense amorphous InGaZnO₄ each method makes the lowest H⁺ stabler than the lowest H⁻ up to the conduction edge, in all eight cells, and in HSE06 no neutral atom was stable at any of 58 sites, as measured carriers and muons imply. A hydroxyl beside two trapped electrons, which was searched after that check, is stabler than the cell's lowest H⁺ at the edge in one of them in DD-PBE0 and HISS, and in none in r²SCAN or HSE06. With no bar set, H⁻'s filled level there (at the 50 or so sites where it stood out from the valence band) was on average 27% shallower in HSE06 than a measured state that grows with H but may be OH's, and 3 to 6% deeper in HISS and DD-PBE0. Five of hydrogen's harmonic wavenumbers in crystalline ZnO and In₂O₃ were 5.3% from measured ones in r²SCAN (root mean square, with the stretches' anharmonicity taken out), which just misses our bar of 5%. HSE06's gap of amorphous InGaZnO₄ is 21% under measured ones, and DD-PBE0's and HISS's are 8 to 9% over."}], "members": [{"member": "In₂O₃, in cells of 150 atoms, cooled at 30 K/ps", "note": "Over 16 of 18 sites, with a standard error of about 0.05.", "r²SCAN": 1.66, "HSE06": 1.56, "DD-PBE0": 1.3, "HISS": 1.18, "HSE06, relaxed": 1.52}, {"member": "In₂O₃, in cells of 180 atoms, cooled at 30 K/ps", "note": "Over 25 of 28 sites, with a standard error of about 0.04.", "r²SCAN": 1.58, "HSE06": 1.46, "DD-PBE0": 1.18, "HISS": 1.07, "HSE06, relaxed": 1.42}], "agreement": {"margin": 0.07, "all methods": {"on_each_member's_sign": {"agree": 2, "disagree": 0}, "on_each_pair's_order": {"agree": 1, "disagree": 0}}, "HSE06 against r²SCAN": {"on_each_member's_sign": {"agree": 2, "disagree": 0}, "on_each_pair's_order": {"agree": 1, "disagree": 0}, "mean_difference": -0.11, "mean_absolute_difference_as_percent_of_the_mean_size": 6.8, "mean_absolute_difference_in_changes_between_members_as_percent_of_their_mean_size": 25.0}, "DD-PBE0 against r²SCAN": {"on_each_member's_sign": {"agree": 2, "disagree": 0}, "on_each_pair's_order": {"agree": 1, "disagree": 0}, "mean_difference": -0.38, "mean_absolute_difference_as_percent_of_the_mean_size": 23.5, "mean_absolute_difference_in_changes_between_members_as_percent_of_their_mean_size": 50.0}, "HISS against r²SCAN": {"on_each_member's_sign": {"agree": 2, "disagree": 0}, "on_each_pair's_order": {"agree": 1, "disagree": 0}, "mean_difference": -0.495, "mean_absolute_difference_as_percent_of_the_mean_size": 30.6, "mean_absolute_difference_in_changes_between_members_as_percent_of_their_mean_size": 37.5}, "HSE06, relaxed against r²SCAN": {"on_each_member's_sign": {"agree": 2, "disagree": 0}, "on_each_pair's_order": {"agree": 1, "disagree": 0}, "mean_difference": -0.15, "mean_absolute_difference_as_percent_of_the_mean_size": 9.3, "mean_absolute_difference_in_changes_between_members_as_percent_of_their_mean_size": 25.0}}}, {"quantity": "the mean over sites of the formation energy at charge −1 with H⁻ alone, in eV", "methods_and_checks": [{"for": ["In₂O₃, in cells of 150 atoms, cooled at 30 K/ps"], "about": "Plane-wave PAW DFT, in periodic amorphous cells of 52 to 72 metal atoms that a learned potential quenched and r²SCAN relaxed. r²SCAN found the structures, and the hybrids are single points there. DD-PBE0 has 1/ε∞ of exact exchange, and HISS is a double range-separated hybrid. \"HSE06, relaxed\" is no single point, but has each structure converged again in HSE06. At each charge DFT relaxed starting structures about the site, and for a full shell that stayed there a learned potential proposed more. The lowest form at the site was taken, which needn't be the lowest in the cell. Where hops were searched, it then settled, step by step, into any lower minimum that it reaches with its electrons kept, either over less than 0.2 eV or, if that minimum is no hop away, by a way no higher than its lowest hop. Values are for the settled form unless they say otherwise. H was searched throughout one sphere, of radius 3.5 Å about an O, so its forms lie at different places. At +1 it's a hydroxyl. At −1 it was searched as H⁻ on metal, and separately as a hydroxyl beside two electrons that metals trap within 4.2 Å of the H, and a level takes the lower of those in each method unless it says otherwise. That second search mostly began by drawing two metals together as the O between them made way, or by making room for a lone pair on any Sn, Sb or Ge. It had no learned potential, hops or settling, so how fast its form arises is unknown, and charge 0 wasn't started from it. A formation energy has the Fermi level at the conduction edge, counts O from ½O₂ and H from ½H₂ at rest, and has Kumagai and Oba's correction for a charge's images. A level (q/q′) is the Fermi level at which those charges tie. Levels are counted from the same method's conduction edge in the perfect cell, with its atoms at rest, so a negative one is in the gap and a positive one in the band. A site that has no such form, as one that traps nothing, has no value. Two sites of a cell that give the same values, as where they lead to one form, count once. The methods share their sites, so they can agree on a difference that is only the sites' scatter, and the margin is only about one standard error of a difference. A random sample of defects was repeated, across some tens of amorphous oxides of In or Sn with various other cations. From each method's conduction edge, 136 levels lay on average 0.53 eV higher in r²SCAN than in the RPA with G₀W₀'s edge, and 0.38 higher in HSE06 (20 and 14% of G₀W₀'s gap). DD-PBE0's and HISS's differed from the RPA's by 2 and 4% of it (root mean squares), though their gaps are 19 and 23% wider. None of those was a one-electron level, or that of a hydroxyl's own search. Shallow forms may ionise in a larger cell. Nothing that this method gives for defects in this film has been checked against measurements. Against six measured amorphous oxides with Sn or Mg, HSE06's gaps were on average 31% too narrow, and HISS's and DD-PBE0's 12 and 15% off (root mean squares). What follows is of the same method in oxides of In, Ga and Zn alone. We found no measured thermodynamic level or formation energy of this defect in an amorphous film, so those and their trends with composition are unchecked. r²SCAN and HSE06 make H a shallow donor in crystalline ZnO, In₂O₃ and β-Ga₂O₃, as H or muonium is observed to be, while DD-PBE0 and HISS put its (+1/−1) level 0.3 eV under β-Ga₂O₃'s conduction edge. In dense amorphous InGaZnO₄ each method makes the lowest H⁺ stabler than the lowest H⁻ up to the conduction edge, in all eight cells, and in HSE06 no neutral atom was stable at any of 58 sites, as measured carriers and muons imply. A hydroxyl beside two trapped electrons, which was searched after that check, is stabler than the cell's lowest H⁺ at the edge in one of them in DD-PBE0 and HISS, and in none in r²SCAN or HSE06. With no bar set, H⁻'s filled level there (at the 50 or so sites where it stood out from the valence band) was on average 27% shallower in HSE06 than a measured state that grows with H but may be OH's, and 3 to 6% deeper in HISS and DD-PBE0. Five of hydrogen's harmonic wavenumbers in crystalline ZnO and In₂O₃ were 5.3% from measured ones in r²SCAN (root mean square, with the stretches' anharmonicity taken out), which just misses our bar of 5%. HSE06's gap of amorphous InGaZnO₄ is 21% under measured ones, and DD-PBE0's and HISS's are 8 to 9% over."}, {"for": ["In₂O₃, in cells of 180 atoms, cooled at 30 K/ps"], "about": "Plane-wave PAW DFT, in periodic amorphous cells of about 72 metal atoms that a learned potential quenched and r²SCAN relaxed. r²SCAN found the structures, and the hybrids are single points there. DD-PBE0 has 1/ε∞ of exact exchange, and HISS is a double range-separated hybrid. \"HSE06, relaxed\" is no single point, but has each structure converged again in HSE06. At each charge DFT relaxed starting structures about the site, and for a full shell that stayed there a learned potential proposed more. The lowest form at the site was taken, which needn't be the lowest in the cell. Where hops were searched, it then settled, step by step, into any lower minimum that it reaches with its electrons kept, either over less than 0.2 eV or, if that minimum is no hop away, by a way no higher than its lowest hop. Values are for the settled form unless they say otherwise. H was searched throughout one sphere, of radius 3.5 Å about an O, so its forms lie at different places. At +1 it's a hydroxyl. At −1 it was searched as H⁻ on metal, and separately as a hydroxyl beside two electrons that metals trap within 4.2 Å of the H, and a level takes the lower of those in each method unless it says otherwise. That second search mostly began by drawing two metals together as the O between them made way. It had no learned potential, hops or settling, so how fast its form arises is unknown, and charge 0 wasn't started from it. A formation energy has the Fermi level at the conduction edge, counts O from ½O₂ and H from ½H₂ at rest, and has Kumagai and Oba's correction for a charge's images. A level (q/q′) is the Fermi level at which those charges tie. Levels are counted from the same method's conduction edge in the perfect cell, with its atoms at rest, so a negative one is in the gap and a positive one in the band. A site that has no such form, as one that traps nothing, has no value. Two sites of a cell that give the same values, as where they lead to one form, count once. The methods share their sites, so they can agree on a difference that is only the sites' scatter, and the margin is only about one standard error of a difference. From each method's conduction edge, 29 levels lay on average 0.57 eV higher in r²SCAN than in the RPA with G₀W₀'s edge, and 0.40 higher in HSE06 (19 and 14% of G₀W₀'s gap). DD-PBE0's and HISS's differed from the RPA's by 2 and 5% of it (root mean squares), though their gaps are 17% wider. In a larger sample r²SCAN's offset from the RPA was about 60% greater in Ga₂O₃ than in In-rich films, and HSE06's 35% (from seven and eight levels), so both probably understate a fall in levels with Ga. Shallow forms may ionise in a larger cell, and are commonest in films with little Ga. We found no measured thermodynamic level or formation energy of this defect in an amorphous film, so those and their trends with composition are unchecked. r²SCAN and HSE06 make H a shallow donor in crystalline ZnO, In₂O₃ and β-Ga₂O₃, as H or muonium is observed to be, while DD-PBE0 and HISS put its (+1/−1) level 0.3 eV under β-Ga₂O₃'s conduction edge. In dense amorphous InGaZnO₄ each method makes the lowest H⁺ stabler than the lowest H⁻ up to the conduction edge, in all eight cells, and in HSE06 no neutral atom was stable at any of 58 sites, as measured carriers and muons imply. A hydroxyl beside two trapped electrons, which was searched after that check, is stabler than the cell's lowest H⁺ at the edge in one of them in DD-PBE0 and HISS, and in none in r²SCAN or HSE06. With no bar set, H⁻'s filled level there (at the 50 or so sites where it stood out from the valence band) was on average 27% shallower in HSE06 than a measured state that grows with H but may be OH's, and 3 to 6% deeper in HISS and DD-PBE0. Five of hydrogen's harmonic wavenumbers in crystalline ZnO and In₂O₃ were 5.3% from measured ones in r²SCAN (root mean square, with the stretches' anharmonicity taken out), which just misses our bar of 5%. HSE06's gap of amorphous InGaZnO₄ is 21% under measured ones, and DD-PBE0's and HISS's are 8 to 9% over."}], "members": [{"member": "In₂O₃, in cells of 150 atoms, cooled at 30 K/ps", "note": "Over 17 of 18 sites, with a standard error of about 0.09.", "r²SCAN": 1.9, "HSE06": 1.79, "DD-PBE0": 1.53, "HISS": 1.38, "HSE06, relaxed": 1.75}, {"member": "In₂O₃, in cells of 180 atoms, cooled at 30 K/ps", "note": "Over 26 of 28 sites, with a standard error of about 0.06.", "r²SCAN": 1.63, "HSE06": 1.51, "DD-PBE0": 1.23, "HISS": 1.1, "HSE06, relaxed": 1.48}], "agreement": {"margin": 0.13, "all methods": {"on_each_member's_sign": {"agree": 2, "disagree": 0}, "on_each_pair's_order": {"agree": 1, "disagree": 0}}, "HSE06 against r²SCAN": {"on_each_member's_sign": {"agree": 2, "disagree": 0}, "on_each_pair's_order": {"agree": 1, "disagree": 0}, "mean_difference": -0.115, "mean_absolute_difference_as_percent_of_the_mean_size": 6.5, "mean_absolute_difference_in_changes_between_members_as_percent_of_their_mean_size": 3.7}, "DD-PBE0 against r²SCAN": {"on_each_member's_sign": {"agree": 2, "disagree": 0}, "on_each_pair's_order": {"agree": 1, "disagree": 0}, "mean_difference": -0.385, "mean_absolute_difference_as_percent_of_the_mean_size": 21.8, "mean_absolute_difference_in_changes_between_members_as_percent_of_their_mean_size": 11.1}, "HISS against r²SCAN": {"on_each_member's_sign": {"agree": 2, "disagree": 0}, "on_each_pair's_order": {"agree": 1, "disagree": 0}, "mean_difference": -0.525, "mean_absolute_difference_as_percent_of_the_mean_size": 29.7, "mean_absolute_difference_in_changes_between_members_as_percent_of_their_mean_size": 3.7}, "HSE06, relaxed against r²SCAN": {"on_each_member's_sign": {"agree": 2, "disagree": 0}, "on_each_pair's_order": {"agree": 1, "disagree": 0}, "mean_difference": -0.15, "mean_absolute_difference_as_percent_of_the_mean_size": 8.5, "mean_absolute_difference_in_changes_between_members_as_percent_of_their_mean_size": 0.0}}}, {"quantity": "the mean over sites of the energy at charge −1 of the hydroxyl beside trapped electrons, over H⁻'s, in eV", "methods_and_checks": [{"for": ["In₂O₃, in cells of 150 atoms, cooled at 30 K/ps"], "about": "Plane-wave PAW DFT, in periodic amorphous cells of 52 to 72 metal atoms that a learned potential quenched and r²SCAN relaxed. r²SCAN found the structures, and the hybrids are single points there. DD-PBE0 has 1/ε∞ of exact exchange, and HISS is a double range-separated hybrid. \"HSE06, relaxed\" is no single point, but has each structure converged again in HSE06. At each charge DFT relaxed starting structures about the site, and for a full shell that stayed there a learned potential proposed more. The lowest form at the site was taken, which needn't be the lowest in the cell. Where hops were searched, it then settled, step by step, into any lower minimum that it reaches with its electrons kept, either over less than 0.2 eV or, if that minimum is no hop away, by a way no higher than its lowest hop. Values are for the settled form unless they say otherwise. H was searched throughout one sphere, of radius 3.5 Å about an O, so its forms lie at different places. At +1 it's a hydroxyl. At −1 it was searched as H⁻ on metal, and separately as a hydroxyl beside two electrons that metals trap within 4.2 Å of the H, and a level takes the lower of those in each method unless it says otherwise. That second search mostly began by drawing two metals together as the O between them made way, or by making room for a lone pair on any Sn, Sb or Ge. It had no learned potential, hops or settling, so how fast its form arises is unknown, and charge 0 wasn't started from it. A formation energy has the Fermi level at the conduction edge, counts O from ½O₂ and H from ½H₂ at rest, and has Kumagai and Oba's correction for a charge's images. A level (q/q′) is the Fermi level at which those charges tie. Levels are counted from the same method's conduction edge in the perfect cell, with its atoms at rest, so a negative one is in the gap and a positive one in the band. A site that has no such form, as one that traps nothing, has no value. Two sites of a cell that give the same values, as where they lead to one form, count once. The methods share their sites, so they can agree on a difference that is only the sites' scatter, and the margin is only about one standard error of a difference. A random sample of defects was repeated, across some tens of amorphous oxides of In or Sn with various other cations. From each method's conduction edge, 136 levels lay on average 0.53 eV higher in r²SCAN than in the RPA with G₀W₀'s edge, and 0.38 higher in HSE06 (20 and 14% of G₀W₀'s gap). DD-PBE0's and HISS's differed from the RPA's by 2 and 4% of it (root mean squares), though their gaps are 19 and 23% wider. None of those was a one-electron level, or that of a hydroxyl's own search. Shallow forms may ionise in a larger cell. Nothing that this method gives for defects in this film has been checked against measurements. Against six measured amorphous oxides with Sn or Mg, HSE06's gaps were on average 31% too narrow, and HISS's and DD-PBE0's 12 and 15% off (root mean squares). What follows is of the same method in oxides of In, Ga and Zn alone. We found no measured thermodynamic level or formation energy of this defect in an amorphous film, so those and their trends with composition are unchecked. r²SCAN and HSE06 make H a shallow donor in crystalline ZnO, In₂O₃ and β-Ga₂O₃, as H or muonium is observed to be, while DD-PBE0 and HISS put its (+1/−1) level 0.3 eV under β-Ga₂O₃'s conduction edge. In dense amorphous InGaZnO₄ each method makes the lowest H⁺ stabler than the lowest H⁻ up to the conduction edge, in all eight cells, and in HSE06 no neutral atom was stable at any of 58 sites, as measured carriers and muons imply. A hydroxyl beside two trapped electrons, which was searched after that check, is stabler than the cell's lowest H⁺ at the edge in one of them in DD-PBE0 and HISS, and in none in r²SCAN or HSE06. With no bar set, H⁻'s filled level there (at the 50 or so sites where it stood out from the valence band) was on average 27% shallower in HSE06 than a measured state that grows with H but may be OH's, and 3 to 6% deeper in HISS and DD-PBE0. Five of hydrogen's harmonic wavenumbers in crystalline ZnO and In₂O₃ were 5.3% from measured ones in r²SCAN (root mean square, with the stretches' anharmonicity taken out), which just misses our bar of 5%. HSE06's gap of amorphous InGaZnO₄ is 21% under measured ones, and DD-PBE0's and HISS's are 8 to 9% over."}, {"for": ["In₂O₃, in cells of 180 atoms, cooled at 30 K/ps"], "about": "Plane-wave PAW DFT, in periodic amorphous cells of about 72 metal atoms that a learned potential quenched and r²SCAN relaxed. r²SCAN found the structures, and the hybrids are single points there. DD-PBE0 has 1/ε∞ of exact exchange, and HISS is a double range-separated hybrid. \"HSE06, relaxed\" is no single point, but has each structure converged again in HSE06. At each charge DFT relaxed starting structures about the site, and for a full shell that stayed there a learned potential proposed more. The lowest form at the site was taken, which needn't be the lowest in the cell. Where hops were searched, it then settled, step by step, into any lower minimum that it reaches with its electrons kept, either over less than 0.2 eV or, if that minimum is no hop away, by a way no higher than its lowest hop. Values are for the settled form unless they say otherwise. H was searched throughout one sphere, of radius 3.5 Å about an O, so its forms lie at different places. At +1 it's a hydroxyl. At −1 it was searched as H⁻ on metal, and separately as a hydroxyl beside two electrons that metals trap within 4.2 Å of the H, and a level takes the lower of those in each method unless it says otherwise. That second search mostly began by drawing two metals together as the O between them made way. It had no learned potential, hops or settling, so how fast its form arises is unknown, and charge 0 wasn't started from it. A formation energy has the Fermi level at the conduction edge, counts O from ½O₂ and H from ½H₂ at rest, and has Kumagai and Oba's correction for a charge's images. A level (q/q′) is the Fermi level at which those charges tie. Levels are counted from the same method's conduction edge in the perfect cell, with its atoms at rest, so a negative one is in the gap and a positive one in the band. A site that has no such form, as one that traps nothing, has no value. Two sites of a cell that give the same values, as where they lead to one form, count once. The methods share their sites, so they can agree on a difference that is only the sites' scatter, and the margin is only about one standard error of a difference. From each method's conduction edge, 29 levels lay on average 0.57 eV higher in r²SCAN than in the RPA with G₀W₀'s edge, and 0.40 higher in HSE06 (19 and 14% of G₀W₀'s gap). DD-PBE0's and HISS's differed from the RPA's by 2 and 5% of it (root mean squares), though their gaps are 17% wider. In a larger sample r²SCAN's offset from the RPA was about 60% greater in Ga₂O₃ than in In-rich films, and HSE06's 35% (from seven and eight levels), so both probably understate a fall in levels with Ga. Shallow forms may ionise in a larger cell, and are commonest in films with little Ga. We found no measured thermodynamic level or formation energy of this defect in an amorphous film, so those and their trends with composition are unchecked. r²SCAN and HSE06 make H a shallow donor in crystalline ZnO, In₂O₃ and β-Ga₂O₃, as H or muonium is observed to be, while DD-PBE0 and HISS put its (+1/−1) level 0.3 eV under β-Ga₂O₃'s conduction edge. In dense amorphous InGaZnO₄ each method makes the lowest H⁺ stabler than the lowest H⁻ up to the conduction edge, in all eight cells, and in HSE06 no neutral atom was stable at any of 58 sites, as measured carriers and muons imply. A hydroxyl beside two trapped electrons, which was searched after that check, is stabler than the cell's lowest H⁺ at the edge in one of them in DD-PBE0 and HISS, and in none in r²SCAN or HSE06. With no bar set, H⁻'s filled level there (at the 50 or so sites where it stood out from the valence band) was on average 27% shallower in HSE06 than a measured state that grows with H but may be OH's, and 3 to 6% deeper in HISS and DD-PBE0. Five of hydrogen's harmonic wavenumbers in crystalline ZnO and In₂O₃ were 5.3% from measured ones in r²SCAN (root mean square, with the stretches' anharmonicity taken out), which just misses our bar of 5%. HSE06's gap of amorphous InGaZnO₄ is 21% under measured ones, and DD-PBE0's and HISS's are 8 to 9% over."}], "members": [{"member": "In₂O₃, in cells of 150 atoms, cooled at 30 K/ps", "note": "Over 15 of 18 sites, with a standard error of about 0.15. At 14 of those 15 sites it rests on a form that is shallow in r²SCAN, with a filled level over the conduction edge or within 0.3 eV of it, and half or more of such forms ionised in a larger cell of an In–Ga–Zn oxide.", "r²SCAN": -0.26, "HSE06": -0.35, "DD-PBE0": -0.34, "HISS": -0.18, "HSE06, relaxed": -0.37}, {"member": "In₂O₃, in cells of 180 atoms, cooled at 30 K/ps", "note": "Over 24 of 28 sites, with a standard error of about 0.10. At 18 of those 24 sites it rests on a form that is shallow in r²SCAN, with a filled level over the conduction edge or within 0.3 eV of it, and half or more of such forms ionised in a larger cell.", "r²SCAN": -0.66, "HSE06": -0.66, "DD-PBE0": -0.66, "HISS": -0.45, "HSE06, relaxed": -0.68}], "agreement": {"margin": 0.21, "all methods": {"on_each_member's_sign": {"agree": 1, "disagree": 0, "too_close_to_tell": 1}, "on_each_pair's_order": {"agree": 1, "disagree": 0}}, "HSE06 against r²SCAN": {"on_each_member's_sign": {"agree": 2, "disagree": 0}, "on_each_pair's_order": {"agree": 1, "disagree": 0}, "mean_difference": -0.045, "mean_absolute_difference_as_percent_of_the_mean_size": 9.8, "mean_absolute_difference_in_changes_between_members_as_percent_of_their_mean_size": 22.5}, "DD-PBE0 against r²SCAN": {"on_each_member's_sign": {"agree": 2, "disagree": 0}, "on_each_pair's_order": {"agree": 1, "disagree": 0}, "mean_difference": -0.04, "mean_absolute_difference_as_percent_of_the_mean_size": 8.7, "mean_absolute_difference_in_changes_between_members_as_percent_of_their_mean_size": 20.0}, "HISS against r²SCAN": {"on_each_member's_sign": {"agree": 1, "disagree": 0, "too_close_to_tell": 1}, "on_each_pair's_order": {"agree": 1, "disagree": 0}, "mean_difference": 0.145, "mean_absolute_difference_as_percent_of_the_mean_size": 31.5, "mean_absolute_difference_in_changes_between_members_as_percent_of_their_mean_size": 32.5}, "HSE06, relaxed against r²SCAN": {"on_each_member's_sign": {"agree": 2, "disagree": 0}, "on_each_pair's_order": {"agree": 1, "disagree": 0}, "mean_difference": -0.065, "mean_absolute_difference_as_percent_of_the_mean_size": 14.1, "mean_absolute_difference_in_changes_between_members_as_percent_of_their_mean_size": 22.5}}}, {"quantity": "the mean over sites of the barrier of the lowest hop found at charge +1 (the proton moves to another O), in eV", "methods_and_checks": [{"for": ["In₂O₃, in cells of 150 atoms, cooled at 30 K/ps"], "about": "Plane-wave PAW DFT, in periodic amorphous cells of 52 to 72 metal atoms that a learned potential quenched and r²SCAN relaxed. r²SCAN found the structures, and the hybrids are single points there. DD-PBE0 has 1/ε∞ of exact exchange, and HISS is a double range-separated hybrid. \"HSE06, relaxed\" is no single point, but has each structure converged again in HSE06. At each charge DFT relaxed starting structures about the site, and for a full shell that stayed there a learned potential proposed more. The lowest form at the site was taken, which needn't be the lowest in the cell. Where hops were searched, it then settled, step by step, into any lower minimum that it reaches with its electrons kept, either over less than 0.2 eV or, if that minimum is no hop away, by a way no higher than its lowest hop. Values are for the settled form unless they say otherwise. H was searched throughout one sphere, of radius 3.5 Å about an O, so its forms lie at different places. At +1 it's a hydroxyl. At −1 it was searched as H⁻ on metal, and separately as a hydroxyl beside two electrons that metals trap within 4.2 Å of the H, and a level takes the lower of those in each method unless it says otherwise. That second search mostly began by drawing two metals together as the O between them made way, or by making room for a lone pair on any Sn, Sb or Ge. It had no learned potential, hops or settling, so how fast its form arises is unknown, and charge 0 wasn't started from it. A hop moves an O or H by over 1.5 Å to another site, or changes what an H is bonded to. It keeps any trapped electrons at every minimum and saddle on its way, and in r²SCAN has a barrier back of at least 0.15 eV. Its barrier is r²SCAN's highest saddle over the start, with no zero-point energy or correction for images. Where it has several, those within 0.1 eV of that one were tested too, and some lower ones, as where its prefactor is large. Its rate adds the waiting time over any of them that lengthens the wait by a quarter or more in some method. An untested one may still be the slowest. A rate is along that one way, and counts no time in any minimum but the start. A hop's end may fall further. A single hop may be undone, so these aren't the activation energies of diffusion. A hop is a site's lowest of its sort in r²SCAN, even where the defect would sooner ionise. A site has no value where none of that sort was converged, and may have none where its search suggests a lower one, so those that have one needn't be typical. Nor has it one in a method in which the hop is shallow, with a filled level at its start or a counted saddle over the conduction edge or within 0.3 eV of it. Two sites of a cell that give the same values, as where they lead to one form, count once. The methods share their sites, so they can agree on a difference that is only the sites' scatter, and the margin is only about one standard error of a difference. A random sample of defects was repeated, across some tens of amorphous oxides of In or Sn with various other cations. Against the RPA at the same structures, 227 barriers differed by 14% of their mean in r²SCAN, 8% in HSE06, 7% in DD-PBE0 and 18% in HISS (root mean squares). On average r²SCAN's were 7% lower, and HISS's 7% higher. The following tests are of the same methods in amorphous In–Ga–Zn oxides, and not in this film. Converged again in cells eight times as large, in r²SCAN at the lower cutoff, 61 barriers moved by 0.10 eV (root mean square; 12% of their mean), and most where the defect rearranges the film widely. Nine more had saddles whose filled level lay over r²SCAN's conduction edge or within 0.3 eV of it, and at least four of those ionised. Even with their electrons kept at the defect, the nine fell by 25% on average (17% in HSE06 at those structures), and two by over 75%. Nothing that this method gives for defects in this film has been checked against measurements. Against six measured amorphous oxides with Sn or Mg, HSE06's gaps were on average 31% too narrow, and HISS's and DD-PBE0's 12 and 15% off (root mean squares). What follows is of the same method in oxides of In, Ga and Zn alone. We found no measurement of single hops in a film, or of H⁻'s, so only H⁺'s long-range diffusion was tested. For H⁺ in crystalline In₂O₃, HSE06's diffusivity at 450 °C was 6 times the measured one, within our bar of 30 times, but its activation energy was 44% (0.21 eV) too high, which misses our bar of 25%. In amorphous InGaZnO₄, HSE06's diffusivity (a geometric mean of eight cells) was off from four measured ones by a factor of 12 (from the logarithms' root mean square), within the bar of 30, being about 12 times too low at 100 °C and 19 times too high at 400. Its activation energy was 54% (0.44 eV) over the slope through those four, which misses the bar of 25%, and the other methods' were 46 to 68% over. The search was widened after the first comparison, in which HSE06 had a factor of 14 and 61%. The four are from one study, by way of a later paper's figure, of films rich in H whose ratio we took to be 1:1:1, and don't lie on one line: deuterium's slope up to 200 °C is 0.89 eV, and H's from 300 °C is 1.29. In crystalline ZnO, where we set no bar as measured slopes disagree, HSE06's diffusivity at 300 °C was about 85 times two measured ones, which traps may lower. Models of films' anneals and transistors' drift that were built on like calculations have missed their tests against measurements."}, {"for": ["In₂O₃, in cells of 180 atoms, cooled at 30 K/ps"], "about": "Plane-wave PAW DFT, in periodic amorphous cells of about 72 metal atoms that a learned potential quenched and r²SCAN relaxed. r²SCAN found the structures, and the hybrids are single points there. DD-PBE0 has 1/ε∞ of exact exchange, and HISS is a double range-separated hybrid. \"HSE06, relaxed\" is no single point, but has each structure converged again in HSE06. At each charge DFT relaxed starting structures about the site, and for a full shell that stayed there a learned potential proposed more. The lowest form at the site was taken, which needn't be the lowest in the cell. Where hops were searched, it then settled, step by step, into any lower minimum that it reaches with its electrons kept, either over less than 0.2 eV or, if that minimum is no hop away, by a way no higher than its lowest hop. Values are for the settled form unless they say otherwise. H was searched throughout one sphere, of radius 3.5 Å about an O, so its forms lie at different places. At +1 it's a hydroxyl. At −1 it was searched as H⁻ on metal, and separately as a hydroxyl beside two electrons that metals trap within 4.2 Å of the H, and a level takes the lower of those in each method unless it says otherwise. That second search mostly began by drawing two metals together as the O between them made way. It had no learned potential, hops or settling, so how fast its form arises is unknown, and charge 0 wasn't started from it. A hop moves an O or H by over 1.5 Å to another site, or changes what an H is bonded to. It keeps any trapped electrons at every minimum and saddle on its way, and in r²SCAN has a barrier back of at least 0.15 eV. Its barrier is r²SCAN's highest saddle over the start, with no zero-point energy or correction for images. Where it has several, those within 0.1 eV of that one were tested too, and some lower ones, as where its prefactor is large. Its rate adds the waiting time over any of them that lengthens the wait by a quarter or more in some method. An untested one may still be the slowest. A rate is along that one way, and counts no time in any minimum but the start. A hop's end may fall further. A single hop may be undone, so these aren't the activation energies of diffusion. A hop is a site's lowest of its sort in r²SCAN, even where the defect would sooner ionise. A site has no value where none of that sort was converged, and may have none where its search suggests a lower one, so those that have one needn't be typical. Nor has it one in a method in which the hop is shallow, with a filled level at its start or a counted saddle over the conduction edge or within 0.3 eV of it. Two sites of a cell that give the same values, as where they lead to one form, count once. The methods share their sites, so they can agree on a difference that is only the sites' scatter, and the margin is only about one standard error of a difference. Against the RPA at the same structures, 36 barriers of defects with H were on average 12% lower in r²SCAN, and 7 to 8% in HSE06 and DD-PBE0, while HISS's scattered by 12%. For 24 of bare vacancies, the root mean square difference was 5% in HSE06 and DD-PBE0, 10% in r²SCAN and 14% in HISS. Converged again in cells eight times as large, in r²SCAN at the lower cutoff, 61 barriers moved by 0.10 eV (root mean square; 12% of their mean), and most where the defect rearranges the film widely. Nine more had saddles whose filled level lay over r²SCAN's conduction edge or within 0.3 eV of it, and at least four of those ionised. Even with their electrons kept at the defect, the nine fell by 25% on average (17% in HSE06 at those structures), and two by over 75%. We found no measurement of single hops in a film, or of H⁻'s, so only H⁺'s long-range diffusion was tested. For H⁺ in crystalline In₂O₃, HSE06's diffusivity at 450 °C was 6 times the measured one, within our bar of 30 times, but its activation energy was 44% (0.21 eV) too high, which misses our bar of 25%. In amorphous InGaZnO₄, HSE06's diffusivity (a geometric mean of eight cells) was off from four measured ones by a factor of 12 (from the logarithms' root mean square), within the bar of 30, being about 12 times too low at 100 °C and 19 times too high at 400. Its activation energy was 54% (0.44 eV) over the slope through those four, which misses the bar of 25%, and the other methods' were 46 to 68% over. The search was widened after the first comparison, in which HSE06 had a factor of 14 and 61%. The four are from one study, by way of a later paper's figure, of films rich in H whose ratio we took to be 1:1:1, and don't lie on one line: deuterium's slope up to 200 °C is 0.89 eV, and H's from 300 °C is 1.29. In crystalline ZnO, where we set no bar as measured slopes disagree, HSE06's diffusivity at 300 °C was about 85 times two measured ones, which traps may lower. Models of films' anneals and transistors' drift that were built on like calculations have missed their tests against measurements."}], "members": [{"member": "In₂O₃, in cells of 150 atoms, cooled at 30 K/ps", "note": "Over 17 of 18 sites, with a standard error of about 0.06.", "r²SCAN": 0.73, "HSE06": 0.75, "DD-PBE0": 0.75, "HISS": 0.82, "HSE06, relaxed": 0.76}, {"member": "In₂O₃, in cells of 180 atoms, cooled at 30 K/ps", "note": "Over 22 of 28 sites, with a standard error of about 0.06.", "r²SCAN": 0.61, "HSE06": 0.64, "DD-PBE0": 0.64, "HISS": 0.71, "HSE06, relaxed": 0.64}], "agreement": {"margin": 0.09, "all methods": {"on_each_member's_sign": {"agree": 2, "disagree": 0}, "on_each_pair's_order": {"agree": 1, "disagree": 0}}, "HSE06 against r²SCAN": {"on_each_member's_sign": {"agree": 2, "disagree": 0}, "on_each_pair's_order": {"agree": 1, "disagree": 0}, "mean_difference": 0.025, "mean_absolute_difference_as_percent_of_the_mean_size": 3.7, "mean_absolute_difference_in_changes_between_members_as_percent_of_their_mean_size": 8.3}, "DD-PBE0 against r²SCAN": {"on_each_member's_sign": {"agree": 2, "disagree": 0}, "on_each_pair's_order": {"agree": 1, "disagree": 0}, "mean_difference": 0.025, "mean_absolute_difference_as_percent_of_the_mean_size": 3.7, "mean_absolute_difference_in_changes_between_members_as_percent_of_their_mean_size": 8.3}, "HISS against r²SCAN": {"on_each_member's_sign": {"agree": 2, "disagree": 0}, "on_each_pair's_order": {"agree": 1, "disagree": 0}, "mean_difference": 0.095, "mean_absolute_difference_as_percent_of_the_mean_size": 14.2, "mean_absolute_difference_in_changes_between_members_as_percent_of_their_mean_size": 8.3}, "HSE06, relaxed against r²SCAN": {"on_each_member's_sign": {"agree": 2, "disagree": 0}, "on_each_pair's_order": {"agree": 1, "disagree": 0}, "mean_difference": 0.03, "mean_absolute_difference_as_percent_of_the_mean_size": 4.5, "mean_absolute_difference_in_changes_between_members_as_percent_of_their_mean_size": 0.0}}}, {"quantity": "the mean over sites of log10 of the rate per second of the lowest hop found at charge +1 (the proton moves to another O), at 400 °C", "methods_and_checks": [{"for": ["In₂O₃, in cells of 150 atoms, cooled at 30 K/ps"], "about": "Plane-wave PAW DFT, in periodic amorphous cells of 52 to 72 metal atoms that a learned potential quenched and r²SCAN relaxed. r²SCAN found the structures, and the hybrids are single points there. DD-PBE0 has 1/ε∞ of exact exchange, and HISS is a double range-separated hybrid. \"HSE06, relaxed\" is no single point, but has each structure converged again in HSE06. At each charge DFT relaxed starting structures about the site, and for a full shell that stayed there a learned potential proposed more. The lowest form at the site was taken, which needn't be the lowest in the cell. Where hops were searched, it then settled, step by step, into any lower minimum that it reaches with its electrons kept, either over less than 0.2 eV or, if that minimum is no hop away, by a way no higher than its lowest hop. Values are for the settled form unless they say otherwise. H was searched throughout one sphere, of radius 3.5 Å about an O, so its forms lie at different places. At +1 it's a hydroxyl. At −1 it was searched as H⁻ on metal, and separately as a hydroxyl beside two electrons that metals trap within 4.2 Å of the H, and a level takes the lower of those in each method unless it says otherwise. That second search mostly began by drawing two metals together as the O between them made way, or by making room for a lone pair on any Sn, Sb or Ge. It had no learned potential, hops or settling, so how fast its form arises is unknown, and charge 0 wasn't started from it. A hop moves an O or H by over 1.5 Å to another site, or changes what an H is bonded to. It keeps any trapped electrons at every minimum and saddle on its way, and in r²SCAN has a barrier back of at least 0.15 eV. Its barrier is r²SCAN's highest saddle over the start, with no zero-point energy or correction for images. Where it has several, those within 0.1 eV of that one were tested too, and some lower ones, as where its prefactor is large. Its rate adds the waiting time over any of them that lengthens the wait by a quarter or more in some method. An untested one may still be the slowest. A rate is along that one way, and counts no time in any minimum but the start. A hop's end may fall further. A single hop may be undone, so these aren't the activation energies of diffusion. A hop is a site's lowest of its sort in r²SCAN, even where the defect would sooner ionise. A site has no value where none of that sort was converged, and may have none where its search suggests a lower one, so those that have one needn't be typical. Nor has it one in a method in which the hop is shallow, with a filled level at its start or a counted saddle over the conduction edge or within 0.3 eV of it. Rates are from harmonic transition-state theory with quantum modes and no thermal expansion, times Skodje and Truhlar's tunnelling factor for a parabolic barrier. A prefactor is one saddle's rate divided by exp(−barrier/kT), so it includes the zero-point energy, which the barrier leaves out. Every method's rate has r²SCAN's prefactor, in which any other mode within 15 cm⁻¹ of zero counts as 15. Two sites of a cell that give the same values, as where they lead to one form, count once. The methods share their sites, so they can agree on a difference that is only the sites' scatter, and the margin is only about one standard error of a difference. A random sample of defects was repeated, across some tens of amorphous oxides of In or Sn with various other cations. Against the RPA at the same structures, 227 barriers differed by 14% of their mean in r²SCAN, 8% in HSE06, 7% in DD-PBE0 and 18% in HISS (root mean squares). On average r²SCAN's were 7% lower, and HISS's 7% higher. The following tests are of the same methods in amorphous In–Ga–Zn oxides, and not in this film. Converged again in cells eight times as large, in r²SCAN at the lower cutoff, 61 barriers moved by 0.10 eV (root mean square; 12% of their mean), and most where the defect rearranges the film widely. Nine more had saddles whose filled level lay over r²SCAN's conduction edge or within 0.3 eV of it, and at least four of those ionised. Even with their electrons kept at the defect, the nine fell by 25% on average (17% in HSE06 at those structures), and two by over 75%. Nothing that this method gives for defects in this film has been checked against measurements. Against six measured amorphous oxides with Sn or Mg, HSE06's gaps were on average 31% too narrow, and HISS's and DD-PBE0's 12 and 15% off (root mean squares). What follows is of the same method in oxides of In, Ga and Zn alone. We found no measurement of single hops in a film, or of H⁻'s, so only H⁺'s long-range diffusion was tested. For H⁺ in crystalline In₂O₃, HSE06's diffusivity at 450 °C was 6 times the measured one, within our bar of 30 times, but its activation energy was 44% (0.21 eV) too high, which misses our bar of 25%. In amorphous InGaZnO₄, HSE06's diffusivity (a geometric mean of eight cells) was off from four measured ones by a factor of 12 (from the logarithms' root mean square), within the bar of 30, being about 12 times too low at 100 °C and 19 times too high at 400. Its activation energy was 54% (0.44 eV) over the slope through those four, which misses the bar of 25%, and the other methods' were 46 to 68% over. The search was widened after the first comparison, in which HSE06 had a factor of 14 and 61%. The four are from one study, by way of a later paper's figure, of films rich in H whose ratio we took to be 1:1:1, and don't lie on one line: deuterium's slope up to 200 °C is 0.89 eV, and H's from 300 °C is 1.29. In crystalline ZnO, where we set no bar as measured slopes disagree, HSE06's diffusivity at 300 °C was about 85 times two measured ones, which traps may lower. Models of films' anneals and transistors' drift that were built on like calculations have missed their tests against measurements."}, {"for": ["In₂O₃, in cells of 180 atoms, cooled at 30 K/ps"], "about": "Plane-wave PAW DFT, in periodic amorphous cells of about 72 metal atoms that a learned potential quenched and r²SCAN relaxed. r²SCAN found the structures, and the hybrids are single points there. DD-PBE0 has 1/ε∞ of exact exchange, and HISS is a double range-separated hybrid. \"HSE06, relaxed\" is no single point, but has each structure converged again in HSE06. At each charge DFT relaxed starting structures about the site, and for a full shell that stayed there a learned potential proposed more. The lowest form at the site was taken, which needn't be the lowest in the cell. Where hops were searched, it then settled, step by step, into any lower minimum that it reaches with its electrons kept, either over less than 0.2 eV or, if that minimum is no hop away, by a way no higher than its lowest hop. Values are for the settled form unless they say otherwise. H was searched throughout one sphere, of radius 3.5 Å about an O, so its forms lie at different places. At +1 it's a hydroxyl. At −1 it was searched as H⁻ on metal, and separately as a hydroxyl beside two electrons that metals trap within 4.2 Å of the H, and a level takes the lower of those in each method unless it says otherwise. That second search mostly began by drawing two metals together as the O between them made way. It had no learned potential, hops or settling, so how fast its form arises is unknown, and charge 0 wasn't started from it. A hop moves an O or H by over 1.5 Å to another site, or changes what an H is bonded to. It keeps any trapped electrons at every minimum and saddle on its way, and in r²SCAN has a barrier back of at least 0.15 eV. Its barrier is r²SCAN's highest saddle over the start, with no zero-point energy or correction for images. Where it has several, those within 0.1 eV of that one were tested too, and some lower ones, as where its prefactor is large. Its rate adds the waiting time over any of them that lengthens the wait by a quarter or more in some method. An untested one may still be the slowest. A rate is along that one way, and counts no time in any minimum but the start. A hop's end may fall further. A single hop may be undone, so these aren't the activation energies of diffusion. A hop is a site's lowest of its sort in r²SCAN, even where the defect would sooner ionise. A site has no value where none of that sort was converged, and may have none where its search suggests a lower one, so those that have one needn't be typical. Nor has it one in a method in which the hop is shallow, with a filled level at its start or a counted saddle over the conduction edge or within 0.3 eV of it. Rates are from harmonic transition-state theory with quantum modes and no thermal expansion, times Skodje and Truhlar's tunnelling factor for a parabolic barrier. A prefactor is one saddle's rate divided by exp(−barrier/kT), so it includes the zero-point energy, which the barrier leaves out. Every method's rate has r²SCAN's prefactor, in which any other mode within 15 cm⁻¹ of zero counts as 15. Two sites of a cell that give the same values, as where they lead to one form, count once. The methods share their sites, so they can agree on a difference that is only the sites' scatter, and the margin is only about one standard error of a difference. Against the RPA at the same structures, 36 barriers of defects with H were on average 12% lower in r²SCAN, and 7 to 8% in HSE06 and DD-PBE0, while HISS's scattered by 12%. For 24 of bare vacancies, the root mean square difference was 5% in HSE06 and DD-PBE0, 10% in r²SCAN and 14% in HISS. Converged again in cells eight times as large, in r²SCAN at the lower cutoff, 61 barriers moved by 0.10 eV (root mean square; 12% of their mean), and most where the defect rearranges the film widely. Nine more had saddles whose filled level lay over r²SCAN's conduction edge or within 0.3 eV of it, and at least four of those ionised. Even with their electrons kept at the defect, the nine fell by 25% on average (17% in HSE06 at those structures), and two by over 75%. We found no measurement of single hops in a film, or of H⁻'s, so only H⁺'s long-range diffusion was tested. For H⁺ in crystalline In₂O₃, HSE06's diffusivity at 450 °C was 6 times the measured one, within our bar of 30 times, but its activation energy was 44% (0.21 eV) too high, which misses our bar of 25%. In amorphous InGaZnO₄, HSE06's diffusivity (a geometric mean of eight cells) was off from four measured ones by a factor of 12 (from the logarithms' root mean square), within the bar of 30, being about 12 times too low at 100 °C and 19 times too high at 400. Its activation energy was 54% (0.44 eV) over the slope through those four, which misses the bar of 25%, and the other methods' were 46 to 68% over. The search was widened after the first comparison, in which HSE06 had a factor of 14 and 61%. The four are from one study, by way of a later paper's figure, of films rich in H whose ratio we took to be 1:1:1, and don't lie on one line: deuterium's slope up to 200 °C is 0.89 eV, and H's from 300 °C is 1.29. In crystalline ZnO, where we set no bar as measured slopes disagree, HSE06's diffusivity at 300 °C was about 85 times two measured ones, which traps may lower. Models of films' anneals and transistors' drift that were built on like calculations have missed their tests against measurements."}], "members": [{"member": "In₂O₃, in cells of 150 atoms, cooled at 30 K/ps", "note": "Over 17 of 18 sites, with a standard error of about 0.45.", "r²SCAN": 8.3, "HSE06": 8.1, "DD-PBE0": 8.1, "HISS": 7.6, "HSE06, relaxed": 8.1}, {"member": "In₂O₃, in cells of 180 atoms, cooled at 30 K/ps", "note": "Over 22 of 28 sites, with a standard error of about 0.43. At 1 of the 28 sites the hop is too fast for the theory in some method, and the mean takes its formula's rate all the same, up to kT/h.", "r²SCAN": 9.1, "HSE06": 8.9, "DD-PBE0": 8.9, "HISS": 8.4, "HSE06, relaxed": 8.9}], "agreement": {"margin": 0.64, "all methods": {"on_each_member's_sign": {"agree": 2, "disagree": 0}, "on_each_pair's_order": {"agree": 1, "disagree": 0}}, "HSE06 against r²SCAN": {"on_each_member's_sign": {"agree": 2, "disagree": 0}, "on_each_pair's_order": {"agree": 1, "disagree": 0}, "mean_difference": -0.2, "mean_absolute_difference_as_percent_of_the_mean_size": 2.3, "mean_absolute_difference_in_changes_between_members_as_percent_of_their_mean_size": 0.0}, "DD-PBE0 against r²SCAN": {"on_each_member's_sign": {"agree": 2, "disagree": 0}, "on_each_pair's_order": {"agree": 1, "disagree": 0}, "mean_difference": -0.2, "mean_absolute_difference_as_percent_of_the_mean_size": 2.3, "mean_absolute_difference_in_changes_between_members_as_percent_of_their_mean_size": 0.0}, "HISS against r²SCAN": {"on_each_member's_sign": {"agree": 2, "disagree": 0}, "on_each_pair's_order": {"agree": 1, "disagree": 0}, "mean_difference": -0.7, "mean_absolute_difference_as_percent_of_the_mean_size": 8.0, "mean_absolute_difference_in_changes_between_members_as_percent_of_their_mean_size": 0.0}, "HSE06, relaxed against r²SCAN": {"on_each_member's_sign": {"agree": 2, "disagree": 0}, "on_each_pair's_order": {"agree": 1, "disagree": 0}, "mean_difference": -0.2, "mean_absolute_difference_as_percent_of_the_mean_size": 2.3, "mean_absolute_difference_in_changes_between_members_as_percent_of_their_mean_size": 0.0}}}, {"quantity": "the mean over sites of the barrier of the lowest hop found at charge −1 (H moves among the metals), in eV", "methods_and_checks": [{"for": ["In₂O₃, in cells of 150 atoms, cooled at 30 K/ps"], "about": "Plane-wave PAW DFT, in periodic amorphous cells of 52 to 72 metal atoms that a learned potential quenched and r²SCAN relaxed. r²SCAN found the structures, and the hybrids are single points there. DD-PBE0 has 1/ε∞ of exact exchange, and HISS is a double range-separated hybrid. \"HSE06, relaxed\" is no single point, but has each structure converged again in HSE06. At each charge DFT relaxed starting structures about the site, and for a full shell that stayed there a learned potential proposed more. The lowest form at the site was taken, which needn't be the lowest in the cell. Where hops were searched, it then settled, step by step, into any lower minimum that it reaches with its electrons kept, either over less than 0.2 eV or, if that minimum is no hop away, by a way no higher than its lowest hop. Values are for the settled form unless they say otherwise. H was searched throughout one sphere, of radius 3.5 Å about an O, so its forms lie at different places. At +1 it's a hydroxyl. At −1 it was searched as H⁻ on metal, and separately as a hydroxyl beside two electrons that metals trap within 4.2 Å of the H, and a level takes the lower of those in each method unless it says otherwise. That second search mostly began by drawing two metals together as the O between them made way, or by making room for a lone pair on any Sn, Sb or Ge. It had no learned potential, hops or settling, so how fast its form arises is unknown, and charge 0 wasn't started from it. A hop moves an O or H by over 1.5 Å to another site, or changes what an H is bonded to. It keeps any trapped electrons at every minimum and saddle on its way, and in r²SCAN has a barrier back of at least 0.15 eV. Its barrier is r²SCAN's highest saddle over the start, with no zero-point energy or correction for images. Where it has several, those within 0.1 eV of that one were tested too, and some lower ones, as where its prefactor is large. Its rate adds the waiting time over any of them that lengthens the wait by a quarter or more in some method. An untested one may still be the slowest. A rate is along that one way, and counts no time in any minimum but the start. A hop's end may fall further. A single hop may be undone, so these aren't the activation energies of diffusion. A hop is a site's lowest of its sort in r²SCAN, even where the defect would sooner ionise. A site has no value where none of that sort was converged, and may have none where its search suggests a lower one, so those that have one needn't be typical. Nor has it one in a method in which the hop is shallow, with a filled level at its start or a counted saddle over the conduction edge or within 0.3 eV of it. Two sites of a cell that give the same values, as where they lead to one form, count once. The methods share their sites, so they can agree on a difference that is only the sites' scatter, and the margin is only about one standard error of a difference. A random sample of defects was repeated, across some tens of amorphous oxides of In or Sn with various other cations. Against the RPA at the same structures, 227 barriers differed by 14% of their mean in r²SCAN, 8% in HSE06, 7% in DD-PBE0 and 18% in HISS (root mean squares). On average r²SCAN's were 7% lower, and HISS's 7% higher. The following tests are of the same methods in amorphous In–Ga–Zn oxides, and not in this film. Converged again in cells eight times as large, in r²SCAN at the lower cutoff, 61 barriers moved by 0.10 eV (root mean square; 12% of their mean), and most where the defect rearranges the film widely. Nine more had saddles whose filled level lay over r²SCAN's conduction edge or within 0.3 eV of it, and at least four of those ionised. Even with their electrons kept at the defect, the nine fell by 25% on average (17% in HSE06 at those structures), and two by over 75%. Nothing that this method gives for defects in this film has been checked against measurements. Against six measured amorphous oxides with Sn or Mg, HSE06's gaps were on average 31% too narrow, and HISS's and DD-PBE0's 12 and 15% off (root mean squares). What follows is of the same method in oxides of In, Ga and Zn alone. We found no measurement of single hops in a film, or of H⁻'s, so only H⁺'s long-range diffusion was tested. For H⁺ in crystalline In₂O₃, HSE06's diffusivity at 450 °C was 6 times the measured one, within our bar of 30 times, but its activation energy was 44% (0.21 eV) too high, which misses our bar of 25%. In amorphous InGaZnO₄, HSE06's diffusivity (a geometric mean of eight cells) was off from four measured ones by a factor of 12 (from the logarithms' root mean square), within the bar of 30, being about 12 times too low at 100 °C and 19 times too high at 400. Its activation energy was 54% (0.44 eV) over the slope through those four, which misses the bar of 25%, and the other methods' were 46 to 68% over. The search was widened after the first comparison, in which HSE06 had a factor of 14 and 61%. The four are from one study, by way of a later paper's figure, of films rich in H whose ratio we took to be 1:1:1, and don't lie on one line: deuterium's slope up to 200 °C is 0.89 eV, and H's from 300 °C is 1.29. In crystalline ZnO, where we set no bar as measured slopes disagree, HSE06's diffusivity at 300 °C was about 85 times two measured ones, which traps may lower. Models of films' anneals and transistors' drift that were built on like calculations have missed their tests against measurements."}, {"for": ["In₂O₃, in cells of 180 atoms, cooled at 30 K/ps"], "about": "Plane-wave PAW DFT, in periodic amorphous cells of about 72 metal atoms that a learned potential quenched and r²SCAN relaxed. r²SCAN found the structures, and the hybrids are single points there. DD-PBE0 has 1/ε∞ of exact exchange, and HISS is a double range-separated hybrid. \"HSE06, relaxed\" is no single point, but has each structure converged again in HSE06. At each charge DFT relaxed starting structures about the site, and for a full shell that stayed there a learned potential proposed more. The lowest form at the site was taken, which needn't be the lowest in the cell. Where hops were searched, it then settled, step by step, into any lower minimum that it reaches with its electrons kept, either over less than 0.2 eV or, if that minimum is no hop away, by a way no higher than its lowest hop. Values are for the settled form unless they say otherwise. H was searched throughout one sphere, of radius 3.5 Å about an O, so its forms lie at different places. At +1 it's a hydroxyl. At −1 it was searched as H⁻ on metal, and separately as a hydroxyl beside two electrons that metals trap within 4.2 Å of the H, and a level takes the lower of those in each method unless it says otherwise. That second search mostly began by drawing two metals together as the O between them made way. It had no learned potential, hops or settling, so how fast its form arises is unknown, and charge 0 wasn't started from it. A hop moves an O or H by over 1.5 Å to another site, or changes what an H is bonded to. It keeps any trapped electrons at every minimum and saddle on its way, and in r²SCAN has a barrier back of at least 0.15 eV. Its barrier is r²SCAN's highest saddle over the start, with no zero-point energy or correction for images. Where it has several, those within 0.1 eV of that one were tested too, and some lower ones, as where its prefactor is large. Its rate adds the waiting time over any of them that lengthens the wait by a quarter or more in some method. An untested one may still be the slowest. A rate is along that one way, and counts no time in any minimum but the start. A hop's end may fall further. A single hop may be undone, so these aren't the activation energies of diffusion. A hop is a site's lowest of its sort in r²SCAN, even where the defect would sooner ionise. A site has no value where none of that sort was converged, and may have none where its search suggests a lower one, so those that have one needn't be typical. Nor has it one in a method in which the hop is shallow, with a filled level at its start or a counted saddle over the conduction edge or within 0.3 eV of it. Two sites of a cell that give the same values, as where they lead to one form, count once. The methods share their sites, so they can agree on a difference that is only the sites' scatter, and the margin is only about one standard error of a difference. Against the RPA at the same structures, 36 barriers of defects with H were on average 12% lower in r²SCAN, and 7 to 8% in HSE06 and DD-PBE0, while HISS's scattered by 12%. For 24 of bare vacancies, the root mean square difference was 5% in HSE06 and DD-PBE0, 10% in r²SCAN and 14% in HISS. Converged again in cells eight times as large, in r²SCAN at the lower cutoff, 61 barriers moved by 0.10 eV (root mean square; 12% of their mean), and most where the defect rearranges the film widely. Nine more had saddles whose filled level lay over r²SCAN's conduction edge or within 0.3 eV of it, and at least four of those ionised. Even with their electrons kept at the defect, the nine fell by 25% on average (17% in HSE06 at those structures), and two by over 75%. We found no measurement of single hops in a film, or of H⁻'s, so only H⁺'s long-range diffusion was tested. For H⁺ in crystalline In₂O₃, HSE06's diffusivity at 450 °C was 6 times the measured one, within our bar of 30 times, but its activation energy was 44% (0.21 eV) too high, which misses our bar of 25%. In amorphous InGaZnO₄, HSE06's diffusivity (a geometric mean of eight cells) was off from four measured ones by a factor of 12 (from the logarithms' root mean square), within the bar of 30, being about 12 times too low at 100 °C and 19 times too high at 400. Its activation energy was 54% (0.44 eV) over the slope through those four, which misses the bar of 25%, and the other methods' were 46 to 68% over. The search was widened after the first comparison, in which HSE06 had a factor of 14 and 61%. The four are from one study, by way of a later paper's figure, of films rich in H whose ratio we took to be 1:1:1, and don't lie on one line: deuterium's slope up to 200 °C is 0.89 eV, and H's from 300 °C is 1.29. In crystalline ZnO, where we set no bar as measured slopes disagree, HSE06's diffusivity at 300 °C was about 85 times two measured ones, which traps may lower. Models of films' anneals and transistors' drift that were built on like calculations have missed their tests against measurements."}], "members": [{"member": "In₂O₃, in cells of 150 atoms, cooled at 30 K/ps", "note": "Over 15 of 18 sites, with a standard error of about 0.08. In r²SCAN the defect would probably ionise first at 9 of them, and the hop is shallow at 9 of them, where a larger cell would probably lower its barrier.", "HSE06": 0.81, "DD-PBE0": 0.81, "HISS": 0.86, "HSE06, relaxed": 0.8}, {"member": "In₂O₃, in cells of 180 atoms, cooled at 30 K/ps", "note": "Over 21 of 28 sites, with a standard error of about 0.09. In r²SCAN the defect would probably ionise first at 10 of them, and the hop is shallow at 6 of them, where a larger cell would probably lower its barrier.", "HSE06": 0.75, "DD-PBE0": 0.75, "HISS": 0.8, "HSE06, relaxed": 0.74}], "agreement": {"margin": 0.13, "all methods": {"on_each_member's_sign": {"agree": 2, "disagree": 0}, "on_each_pair's_order": {"agree": 0, "disagree": 0, "too_close_to_tell": 1}}, "DD-PBE0 against HSE06": {"on_each_member's_sign": {"agree": 2, "disagree": 0}, "on_each_pair's_order": {"agree": 0, "disagree": 0, "too_close_to_tell": 1}, "mean_difference": 0.0, "mean_absolute_difference_as_percent_of_the_mean_size": 0.0, "mean_absolute_difference_in_changes_between_members_as_percent_of_their_mean_size": null}, "HISS against HSE06": {"on_each_member's_sign": {"agree": 2, "disagree": 0}, "on_each_pair's_order": {"agree": 0, "disagree": 0, "too_close_to_tell": 1}, "mean_difference": 0.05, "mean_absolute_difference_as_percent_of_the_mean_size": 6.4, "mean_absolute_difference_in_changes_between_members_as_percent_of_their_mean_size": null}, "HSE06, relaxed against HSE06": {"on_each_member's_sign": {"agree": 2, "disagree": 0}, "on_each_pair's_order": {"agree": 0, "disagree": 0, "too_close_to_tell": 1}, "mean_difference": -0.01, "mean_absolute_difference_as_percent_of_the_mean_size": 1.3, "mean_absolute_difference_in_changes_between_members_as_percent_of_their_mean_size": null}}}, {"quantity": "the mean over sites of log10 of the rate per second of the lowest hop found at charge −1 (H moves among the metals), at 400 °C", "methods_and_checks": [{"for": ["In₂O₃, in cells of 150 atoms, cooled at 30 K/ps"], "about": "Plane-wave PAW DFT, in periodic amorphous cells of 52 to 72 metal atoms that a learned potential quenched and r²SCAN relaxed. r²SCAN found the structures, and the hybrids are single points there. DD-PBE0 has 1/ε∞ of exact exchange, and HISS is a double range-separated hybrid. \"HSE06, relaxed\" is no single point, but has each structure converged again in HSE06. At each charge DFT relaxed starting structures about the site, and for a full shell that stayed there a learned potential proposed more. The lowest form at the site was taken, which needn't be the lowest in the cell. Where hops were searched, it then settled, step by step, into any lower minimum that it reaches with its electrons kept, either over less than 0.2 eV or, if that minimum is no hop away, by a way no higher than its lowest hop. Values are for the settled form unless they say otherwise. H was searched throughout one sphere, of radius 3.5 Å about an O, so its forms lie at different places. At +1 it's a hydroxyl. At −1 it was searched as H⁻ on metal, and separately as a hydroxyl beside two electrons that metals trap within 4.2 Å of the H, and a level takes the lower of those in each method unless it says otherwise. That second search mostly began by drawing two metals together as the O between them made way, or by making room for a lone pair on any Sn, Sb or Ge. It had no learned potential, hops or settling, so how fast its form arises is unknown, and charge 0 wasn't started from it. A hop moves an O or H by over 1.5 Å to another site, or changes what an H is bonded to. It keeps any trapped electrons at every minimum and saddle on its way, and in r²SCAN has a barrier back of at least 0.15 eV. Its barrier is r²SCAN's highest saddle over the start, with no zero-point energy or correction for images. Where it has several, those within 0.1 eV of that one were tested too, and some lower ones, as where its prefactor is large. Its rate adds the waiting time over any of them that lengthens the wait by a quarter or more in some method. An untested one may still be the slowest. A rate is along that one way, and counts no time in any minimum but the start. A hop's end may fall further. A single hop may be undone, so these aren't the activation energies of diffusion. A hop is a site's lowest of its sort in r²SCAN, even where the defect would sooner ionise. A site has no value where none of that sort was converged, and may have none where its search suggests a lower one, so those that have one needn't be typical. Nor has it one in a method in which the hop is shallow, with a filled level at its start or a counted saddle over the conduction edge or within 0.3 eV of it. Rates are from harmonic transition-state theory with quantum modes and no thermal expansion, times Skodje and Truhlar's tunnelling factor for a parabolic barrier. A prefactor is one saddle's rate divided by exp(−barrier/kT), so it includes the zero-point energy, which the barrier leaves out. Every method's rate has r²SCAN's prefactor, in which any other mode within 15 cm⁻¹ of zero counts as 15. Two sites of a cell that give the same values, as where they lead to one form, count once. The methods share their sites, so they can agree on a difference that is only the sites' scatter, and the margin is only about one standard error of a difference. A random sample of defects was repeated, across some tens of amorphous oxides of In or Sn with various other cations. Against the RPA at the same structures, 227 barriers differed by 14% of their mean in r²SCAN, 8% in HSE06, 7% in DD-PBE0 and 18% in HISS (root mean squares). On average r²SCAN's were 7% lower, and HISS's 7% higher. The following tests are of the same methods in amorphous In–Ga–Zn oxides, and not in this film. Converged again in cells eight times as large, in r²SCAN at the lower cutoff, 61 barriers moved by 0.10 eV (root mean square; 12% of their mean), and most where the defect rearranges the film widely. Nine more had saddles whose filled level lay over r²SCAN's conduction edge or within 0.3 eV of it, and at least four of those ionised. Even with their electrons kept at the defect, the nine fell by 25% on average (17% in HSE06 at those structures), and two by over 75%. Nothing that this method gives for defects in this film has been checked against measurements. Against six measured amorphous oxides with Sn or Mg, HSE06's gaps were on average 31% too narrow, and HISS's and DD-PBE0's 12 and 15% off (root mean squares). What follows is of the same method in oxides of In, Ga and Zn alone. We found no measurement of single hops in a film, or of H⁻'s, so only H⁺'s long-range diffusion was tested. For H⁺ in crystalline In₂O₃, HSE06's diffusivity at 450 °C was 6 times the measured one, within our bar of 30 times, but its activation energy was 44% (0.21 eV) too high, which misses our bar of 25%. In amorphous InGaZnO₄, HSE06's diffusivity (a geometric mean of eight cells) was off from four measured ones by a factor of 12 (from the logarithms' root mean square), within the bar of 30, being about 12 times too low at 100 °C and 19 times too high at 400. Its activation energy was 54% (0.44 eV) over the slope through those four, which misses the bar of 25%, and the other methods' were 46 to 68% over. The search was widened after the first comparison, in which HSE06 had a factor of 14 and 61%. The four are from one study, by way of a later paper's figure, of films rich in H whose ratio we took to be 1:1:1, and don't lie on one line: deuterium's slope up to 200 °C is 0.89 eV, and H's from 300 °C is 1.29. In crystalline ZnO, where we set no bar as measured slopes disagree, HSE06's diffusivity at 300 °C was about 85 times two measured ones, which traps may lower. Models of films' anneals and transistors' drift that were built on like calculations have missed their tests against measurements."}, {"for": ["In₂O₃, in cells of 180 atoms, cooled at 30 K/ps"], "about": "Plane-wave PAW DFT, in periodic amorphous cells of about 72 metal atoms that a learned potential quenched and r²SCAN relaxed. r²SCAN found the structures, and the hybrids are single points there. DD-PBE0 has 1/ε∞ of exact exchange, and HISS is a double range-separated hybrid. \"HSE06, relaxed\" is no single point, but has each structure converged again in HSE06. At each charge DFT relaxed starting structures about the site, and for a full shell that stayed there a learned potential proposed more. The lowest form at the site was taken, which needn't be the lowest in the cell. Where hops were searched, it then settled, step by step, into any lower minimum that it reaches with its electrons kept, either over less than 0.2 eV or, if that minimum is no hop away, by a way no higher than its lowest hop. Values are for the settled form unless they say otherwise. H was searched throughout one sphere, of radius 3.5 Å about an O, so its forms lie at different places. At +1 it's a hydroxyl. At −1 it was searched as H⁻ on metal, and separately as a hydroxyl beside two electrons that metals trap within 4.2 Å of the H, and a level takes the lower of those in each method unless it says otherwise. That second search mostly began by drawing two metals together as the O between them made way. It had no learned potential, hops or settling, so how fast its form arises is unknown, and charge 0 wasn't started from it. A hop moves an O or H by over 1.5 Å to another site, or changes what an H is bonded to. It keeps any trapped electrons at every minimum and saddle on its way, and in r²SCAN has a barrier back of at least 0.15 eV. Its barrier is r²SCAN's highest saddle over the start, with no zero-point energy or correction for images. Where it has several, those within 0.1 eV of that one were tested too, and some lower ones, as where its prefactor is large. Its rate adds the waiting time over any of them that lengthens the wait by a quarter or more in some method. An untested one may still be the slowest. A rate is along that one way, and counts no time in any minimum but the start. A hop's end may fall further. A single hop may be undone, so these aren't the activation energies of diffusion. A hop is a site's lowest of its sort in r²SCAN, even where the defect would sooner ionise. A site has no value where none of that sort was converged, and may have none where its search suggests a lower one, so those that have one needn't be typical. Nor has it one in a method in which the hop is shallow, with a filled level at its start or a counted saddle over the conduction edge or within 0.3 eV of it. Rates are from harmonic transition-state theory with quantum modes and no thermal expansion, times Skodje and Truhlar's tunnelling factor for a parabolic barrier. A prefactor is one saddle's rate divided by exp(−barrier/kT), so it includes the zero-point energy, which the barrier leaves out. Every method's rate has r²SCAN's prefactor, in which any other mode within 15 cm⁻¹ of zero counts as 15. Two sites of a cell that give the same values, as where they lead to one form, count once. The methods share their sites, so they can agree on a difference that is only the sites' scatter, and the margin is only about one standard error of a difference. Against the RPA at the same structures, 36 barriers of defects with H were on average 12% lower in r²SCAN, and 7 to 8% in HSE06 and DD-PBE0, while HISS's scattered by 12%. For 24 of bare vacancies, the root mean square difference was 5% in HSE06 and DD-PBE0, 10% in r²SCAN and 14% in HISS. Converged again in cells eight times as large, in r²SCAN at the lower cutoff, 61 barriers moved by 0.10 eV (root mean square; 12% of their mean), and most where the defect rearranges the film widely. Nine more had saddles whose filled level lay over r²SCAN's conduction edge or within 0.3 eV of it, and at least four of those ionised. Even with their electrons kept at the defect, the nine fell by 25% on average (17% in HSE06 at those structures), and two by over 75%. We found no measurement of single hops in a film, or of H⁻'s, so only H⁺'s long-range diffusion was tested. For H⁺ in crystalline In₂O₃, HSE06's diffusivity at 450 °C was 6 times the measured one, within our bar of 30 times, but its activation energy was 44% (0.21 eV) too high, which misses our bar of 25%. In amorphous InGaZnO₄, HSE06's diffusivity (a geometric mean of eight cells) was off from four measured ones by a factor of 12 (from the logarithms' root mean square), within the bar of 30, being about 12 times too low at 100 °C and 19 times too high at 400. Its activation energy was 54% (0.44 eV) over the slope through those four, which misses the bar of 25%, and the other methods' were 46 to 68% over. The search was widened after the first comparison, in which HSE06 had a factor of 14 and 61%. The four are from one study, by way of a later paper's figure, of films rich in H whose ratio we took to be 1:1:1, and don't lie on one line: deuterium's slope up to 200 °C is 0.89 eV, and H's from 300 °C is 1.29. In crystalline ZnO, where we set no bar as measured slopes disagree, HSE06's diffusivity at 300 °C was about 85 times two measured ones, which traps may lower. Models of films' anneals and transistors' drift that were built on like calculations have missed their tests against measurements."}], "members": [{"member": "In₂O₃, in cells of 150 atoms, cooled at 30 K/ps", "note": "Over 15 of 18 sites, with a standard error of about 0.58. In r²SCAN the defect would probably ionise first at 9 of them, and the hop is shallow at 9 of them, where a larger cell would probably lower its barrier.", "HSE06": 7.3, "DD-PBE0": 7.3, "HISS": 6.8, "HSE06, relaxed": 7.3}, {"member": "In₂O₃, in cells of 180 atoms, cooled at 30 K/ps", "note": "Over 20 of 28 sites, with a standard error of about 0.68. In r²SCAN the defect would probably ionise first at 10 of them, and the hop is shallow at 6 of them, where a larger cell would probably lower its barrier.", "HSE06": 7.4, "DD-PBE0": 7.4, "HISS": 6.9, "HSE06, relaxed": 7.5}], "agreement": {"margin": 0.96, "all methods": {"on_each_member's_sign": {"agree": 2, "disagree": 0}, "on_each_pair's_order": {"agree": 0, "disagree": 0, "too_close_to_tell": 1}}, "DD-PBE0 against HSE06": {"on_each_member's_sign": {"agree": 2, "disagree": 0}, "on_each_pair's_order": {"agree": 0, "disagree": 0, "too_close_to_tell": 1}, "mean_difference": 0.0, "mean_absolute_difference_as_percent_of_the_mean_size": 0.0, "mean_absolute_difference_in_changes_between_members_as_percent_of_their_mean_size": null}, "HISS against HSE06": {"on_each_member's_sign": {"agree": 2, "disagree": 0}, "on_each_pair's_order": {"agree": 0, "disagree": 0, "too_close_to_tell": 1}, "mean_difference": -0.5, "mean_absolute_difference_as_percent_of_the_mean_size": 6.8, "mean_absolute_difference_in_changes_between_members_as_percent_of_their_mean_size": null}, "HSE06, relaxed against HSE06": {"on_each_member's_sign": {"agree": 2, "disagree": 0}, "on_each_pair's_order": {"agree": 0, "disagree": 0, "too_close_to_tell": 1}, "mean_difference": 0.05, "mean_absolute_difference_as_percent_of_the_mean_size": 0.7, "mean_absolute_difference_in_changes_between_members_as_percent_of_their_mean_size": null}}}]}